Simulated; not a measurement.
{"material": "Tl in Rh at 500 K", "family": "solutes at the grain boundaries of liners, plugs and other chip metals", "design": {"metal": "Rh", "solute": "Tl", "kelvin": 500}, "subject": "A solute's segregation to high-angle grain boundaries of a metal", "method": "The DFT code: r²SCAN with PAW at 420 eV and Gaussian smearing of 0.2 eV, extrapolated to none, with spin where the host is Co, and a starting spin on solutes that may keep one. One solute lies in a crystal of 96 to 128 atoms, or at one of three high-angle boundaries in a periodic bicrystal of 80 to 112. The learned potential PET-OMat (or PET-MAD, for Ti, and for O and F in Co, Mo and W) picks up to four sites at each, and DFT relaxes them. The boundaries' widths, the harmonic vibrations and the thermal expansion come from such a potential. White and Coghlan's isotherm combines the sites. Each energy is corrected, from DFT's stress, for the strain that the cell would release if the grain could swell or the boundary widen. The boundary's stiffness is the potential's.", "check_against_measurements": {"summary": "No usable free energy of one solute was found measured in any of these metals, so the checks are on others. On fourteen pairs in Cu, Ni, Al, Pt and Nb, the change between two solutes was 0.28 eV off, against 0.46 for predicting no change, and on ten in Fe it was 0.55 against 0.35, mostly since P and S were 1.1 and 0.7 eV too strong, with nearly every large change in the right direction. The measured values were about 0.6 of ours, so the error grows with the strength. Four pairs in hcp metals were checked, which is too few for a verdict. Ca and Y in Mg (−0.37 and −0.25 eV) were near the −0.32 and −0.27 that we derived from single boundaries' profiles (Mouhib 2024, whose own value from the peak is about −0.16, and Robson 2016). Co and Cr in Zr were too strong by 1.2 and 0.5 eV, against tracer diffusion's −0.07 and 0 (Corvalán Moya 2007), and the cause is unchecked. In an as-grown Ru film, which needn't be at equilibrium, one impurity that segregates in our calculation wasn't enriched at the boundaries (Wang and co-workers). Nothing checks the deepest site or the added volume, and the clean boundaries' energies, which the reports print, failed a check against hot metals, by threefold in W and Mo.", "properties": {"free energy of segregation to the boundaries": {"bar": "unchecked", "least_change_taken_as_resolved": "0.7 eV"}}, "failed": {"a clean boundary's energy": "an error in a change of 0.60 in the logarithm, against a bar of 0.30 and 0.50 for predicting no change"}}, "limits": "Three ordered boundaries stand for a polycrystal's. The sites fill independently, so solutes neither attract nor repel one another, beyond their own images 5 to 10 Å away. Whether the solute would dissolve or precipitate isn't tested. A site is set aside if the boundary rebuilds around it and stays so without the solute. In the small cell one grain can slide about 1 Å towards a solute. Such sites are kept, and their number is rough. A solute with no preference comes out near −0.05 eV, since the sites that are counted can make several monolayers. The boundaries in Ti, hcp Co and Au include twins or other boundaries of low energy, since some that are more general rebuild in the potential. r²SCAN in the DFT code gives hcp Co a fault of −75 mJ/m², against a measured 27 (Korner 1983), and magnetises Pd, which is held nonmagnetic here. The causes are unchecked. A solute with spin starts from one state in each cell, and no lower one is sought. In test cells of non-magnetic metals, of which only Cu's had a grain boundary, other starts lowered none by more than 0.13 eV, except Co in Au (0.7 eV). At the twist boundaries of Ti and hcp Co, the k-mesh lacks some of the cell's symmetry along its long axis, which the DFT code may warn of. The effect wasn't measured.", "values": [{"property": "volume that one dissolved atom adds", "value": 7.262, "unit": "Å³"}, {"property": "free energy of segregation to the boundaries", "value": -0.795, "unit": "eV"}, {"property": "segregation energy at the deepest site that was calculated", "value": -1.139, "unit": "eV"}], "free_energy_of_segregation_eV_by_kelvin": {"400": -0.801, "500": -0.795, "600": -0.791, "700": -0.788, "800": -0.786, "900": -0.784}, "report": "Rh is fcc here, with a = 3.800 Å and a bulk modulus of 282 GPa.\nIn the grain, Tl (in place of one Rh, 12 neighbours at 2.75 Å and the next at 3.79) changes the volume by +7.26 Å³, or +53% of one Rh atom's. The learned potential PET-OMat relaxed that cell, and r²SCAN relaxed it further.\nThe energy to move one Tl from the grain to each site, without vibrations, so that a negative one attracts it. The learned potential PET-OMat picked and first relaxed these sites, and r²SCAN in the DFT code relaxed them further wherever its forces asked for that. A site's number names a place in that clean boundary, and is the same for every solute in this metal. Its count can take in other sites that are nearly alike.\n  Σ5(210) tilt, clean 1.48 J/m² at 0 K:\n    -1.14 eV, counted as 6.2 sites/nm² (in place of one Rh, 0.0 Å from site 2, 12 neighbours at 2.84–2.91 Å and the next at 3.80)\n    -0.80 eV, counted as 6.2 sites/nm² (in place of one Rh, 0.3 Å from site 3, 11 neighbours at 2.71–3.03 Å and the next at 3.39)\n    -0.73 eV, counted as 6.2 sites/nm² (in place of one Rh, 0.3 Å from site 3, 11 neighbours at 2.70–3.07 Å and the next at 3.36)\n  Σ9(221) tilt, clean 1.19 J/m² at 0 K:\n    -0.43 eV, counted as 9.2 sites/nm² (in place of one Rh, 0.2 Å from site 3, with like sites only 2.69 Å apart, 12 neighbours at 2.70–3.16 Å and the next at 3.56)\n    -0.38 eV, counted as 9.2 sites/nm² (in place of one Rh, 0.2 Å from site 2, with like sites only 2.69 Å apart, 11 neighbours at 2.58–3.09 Å and the next at 3.59)\n    -0.27 eV, counted as 9.2 sites/nm² (in place of one Rh, 0.2 Å from site 4, with like sites only 2.69 Å apart, 11 neighbours at 2.69–2.88 Å and the next at 3.62)\n  Σ5(100) twist, clean 1.22 J/m² at 0 K:\n    -0.89 eV, counted as 5.5 sites/nm² (in place of one Rh, 0.0 Å from site 2, 12 neighbours at 2.81–2.86 Å and the next at 3.77)\n    -0.57 eV, counted as 22.2 sites/nm² (in place of one Rh, 0.1 Å from site 1, with like sites only 2.46 Å apart, 10 neighbours at 2.56–2.85 Å and the next at 3.30)\nTo the three boundaries together, at 500 K and a quarter of a monolayer, the free energy of segregation is -0.80 eV. It would be -0.80 without the vibrations and thermal expansion, which are the learned potential's, on the structures that it relaxed.", "cells": [{"cell": "clean grain", "k_mesh": [6, 6, 6], "energy_eV": -692849.3279165209, "stress_GPa": [[-0.2297, 0.0, -0.0], [0.0, -0.2297, 0.0], [-0.0, 0.0, -0.2297]], "total_site_moment_bohr_magnetons": 0.0, "start_made_by": "the ideal lattice", "start_angstrom": {"symbols": ["Rh", "Rh", "Rh", "Rh", "Rh", "Rh", "Rh", "Rh", "Rh", "Rh", "Rh", "Rh", "Rh", "Rh", "Rh", "Rh", "Rh", "Rh", "Rh", "Rh", "Rh", "Rh", "Rh", "Rh", "Rh", "Rh", "Rh", "Rh", "Rh", "Rh", "Rh", "Rh", "Rh", "Rh", "Rh", "Rh", "Rh", "Rh", "Rh", "Rh", "Rh", "Rh", "Rh", "Rh", "Rh", "Rh", "Rh", "Rh", "Rh", "Rh", "Rh", "Rh", "Rh", "Rh", "Rh", "Rh", "Rh", "Rh", "Rh", "Rh", "Rh", "Rh", "Rh", "Rh", "Rh", "Rh", "Rh", "Rh", "Rh", "Rh", "Rh", "Rh", "Rh", "Rh", "Rh", "Rh", "Rh", "Rh", "Rh", "Rh", "Rh", "Rh", "Rh", "Rh", "Rh", "Rh", "Rh", "Rh", "Rh", "Rh", "Rh", "Rh", "Rh", "Rh", "Rh", "Rh", "Rh", "Rh", "Rh", "Rh", "Rh", "Rh", "Rh", "Rh", "Rh", "Rh", "Rh", "Rh"], "cell": [[11.3991, 0.0, 0.0], [0.0, 11.3991, 0.0], [0.0, 0.0, 11.3991]], "positions": [[0.0, 0.0, 0.0], [0.0, 1.89985, 1.89985], [1.89985, 0.0, 1.89985], [1.89985, 1.89985, 0.0], [0.0, 0.0, 3.7997], [0.0, 1.89985, 5.69955], [1.89985, 0.0, 5.69955], [1.89985, 1.89985, 3.7997], [0.0, 0.0, 7.5994], [0.0, 1.89985, 9.49925], [1.89985, 0.0, 9.49925], [1.89985, 1.89985, 7.5994], [0.0, 3.7997, 0.0], [0.0, 5.69955, 1.89985], [1.89985, 3.7997, 1.89985], [1.89985, 5.69955, 0.0], [0.0, 3.7997, 3.7997], [0.0, 5.69955, 5.69955], [1.89985, 3.7997, 5.69955], [1.89985, 5.69955, 3.7997], [0.0, 3.7997, 7.5994], [0.0, 5.69955, 9.49925], [1.89985, 3.7997, 9.49925], [1.89985, 5.69955, 7.5994], [0.0, 7.5994, 0.0], [0.0, 9.49925, 1.89985], [1.89985, 7.5994, 1.89985], [1.89985, 9.49925, 0.0], [0.0, 7.5994, 3.7997], [0.0, 9.49925, 5.69955], [1.89985, 7.5994, 5.69955], [1.89985, 9.49925, 3.7997], [0.0, 7.5994, 7.5994], [0.0, 9.49925, 9.49925], [1.89985, 7.5994, 9.49925], [1.89985, 9.49925, 7.5994], [3.7997, 0.0, 0.0], [3.7997, 1.89985, 1.89985], [5.69955, 0.0, 1.89985], [5.69955, 1.89985, 0.0], [3.7997, 0.0, 3.7997], [3.7997, 1.89985, 5.69955], [5.69955, 0.0, 5.69955], [5.69955, 1.89985, 3.7997], [3.7997, 0.0, 7.5994], [3.7997, 1.89985, 9.49925], [5.69955, 0.0, 9.49925], [5.69955, 1.89985, 7.5994], [3.7997, 3.7997, 0.0], [3.7997, 5.69955, 1.89985], [5.69955, 3.7997, 1.89985], [5.69955, 5.69955, 0.0], [3.7997, 3.7997, 3.7997], [3.7997, 5.69955, 5.69955], [5.69955, 3.7997, 5.69955], [5.69955, 5.69955, 3.7997], [3.7997, 3.7997, 7.5994], [3.7997, 5.69955, 9.49925], [5.69955, 3.7997, 9.49925], [5.69955, 5.69955, 7.5994], [3.7997, 7.5994, 0.0], [3.7997, 9.49925, 1.89985], [5.69955, 7.5994, 1.89985], [5.69955, 9.49925, 0.0], [3.7997, 7.5994, 3.7997], [3.7997, 9.49925, 5.69955], [5.69955, 7.5994, 5.69955], [5.69955, 9.49925, 3.7997], [3.7997, 7.5994, 7.5994], [3.7997, 9.49925, 9.49925], [5.69955, 7.5994, 9.49925], [5.69955, 9.49925, 7.5994], [7.5994, 0.0, 0.0], [7.5994, 1.89985, 1.89985], [9.49925, 0.0, 1.89985], [9.49925, 1.89985, 0.0], [7.5994, 0.0, 3.7997], [7.5994, 1.89985, 5.69955], [9.49925, 0.0, 5.69955], [9.49925, 1.89985, 3.7997], [7.5994, 0.0, 7.5994], [7.5994, 1.89985, 9.49925], [9.49925, 0.0, 9.49925], [9.49925, 1.89985, 7.5994], [7.5994, 3.7997, 0.0], [7.5994, 5.69955, 1.89985], [9.49925, 3.7997, 1.89985], [9.49925, 5.69955, 0.0], [7.5994, 3.7997, 3.7997], [7.5994, 5.69955, 5.69955], [9.49925, 3.7997, 5.69955], [9.49925, 5.69955, 3.7997], [7.5994, 3.7997, 7.5994], [7.5994, 5.69955, 9.49925], [9.49925, 3.7997, 9.49925], [9.49925, 5.69955, 7.5994], [7.5994, 7.5994, 0.0], [7.5994, 9.49925, 1.89985], [9.49925, 7.5994, 1.89985], [9.49925, 9.49925, 0.0], [7.5994, 7.5994, 3.7997], [7.5994, 9.49925, 5.69955], [9.49925, 7.5994, 5.69955], [9.49925, 9.49925, 3.7997], [7.5994, 7.5994, 7.5994], [7.5994, 9.49925, 9.49925], [9.49925, 7.5994, 9.49925], [9.49925, 9.49925, 7.5994]]}, "relaxed_by_dft_angstrom": {"symbols": ["Rh", "Rh", "Rh", "Rh", "Rh", "Rh", "Rh", "Rh", "Rh", "Rh", "Rh", "Rh", "Rh", "Rh", "Rh", "Rh", "Rh", "Rh", "Rh", "Rh", "Rh", "Rh", "Rh", "Rh", "Rh", "Rh", "Rh", "Rh", "Rh", "Rh", "Rh", "Rh", "Rh", "Rh", "Rh", "Rh", "Rh", "Rh", "Rh", "Rh", "Rh", "Rh", "Rh", "Rh", "Rh", "Rh", "Rh", "Rh", "Rh", "Rh", "Rh", "Rh", "Rh", "Rh", "Rh", "Rh", "Rh", "Rh", "Rh", "Rh", "Rh", "Rh", "Rh", "Rh", "Rh", "Rh", "Rh", "Rh", "Rh", "Rh", "Rh", "Rh", "Rh", "Rh", "Rh", "Rh", "Rh", "Rh", "Rh", "Rh", "Rh", "Rh", "Rh", "Rh", "Rh", "Rh", "Rh", "Rh", "Rh", "Rh", "Rh", "Rh", "Rh", "Rh", "Rh", "Rh", "Rh", "Rh", "Rh", "Rh", "Rh", "Rh", "Rh", "Rh", "Rh", "Rh", "Rh", "Rh"], "cell": [[11.3991, 0.0, 0.0], [0.0, 11.3991, 0.0], [0.0, 0.0, 11.3991]], "positions": [[-0.0, -0.0, -0.0], [-0.0, 1.89985, 1.89985], [1.89985, -0.0, 1.89985], [1.89985, 1.89985, -0.0], [-0.0, -0.0, 3.7997], [-0.0, 1.89985, 5.69955], [1.89985, -0.0, 5.69955], [1.89985, 1.89985, 3.7997], [-0.0, -0.0, 7.5994], [-0.0, 1.89985, 9.49925], [1.89985, -0.0, 9.49925], [1.89985, 1.89985, 7.5994], [-0.0, 3.7997, -0.0], [-0.0, 5.69955, 1.89985], [1.89985, 3.7997, 1.89985], [1.89985, 5.69955, -0.0], [-0.0, 3.7997, 3.7997], [-0.0, 5.69955, 5.69955], [1.89985, 3.7997, 5.69955], [1.89985, 5.69955, 3.7997], [-0.0, 3.7997, 7.5994], [-0.0, 5.69955, 9.49925], [1.89985, 3.7997, 9.49925], [1.89985, 5.69955, 7.5994], [-0.0, 7.5994, -0.0], [-0.0, 9.49925, 1.89985], [1.89985, 7.5994, 1.89985], [1.89985, 9.49925, -0.0], [-0.0, 7.5994, 3.7997], [-0.0, 9.49925, 5.69955], [1.89985, 7.5994, 5.69955], [1.89985, 9.49925, 3.7997], [-0.0, 7.5994, 7.5994], [-0.0, 9.49925, 9.49925], [1.89985, 7.5994, 9.49925], [1.89985, 9.49925, 7.5994], [3.7997, -0.0, -0.0], [3.7997, 1.89985, 1.89985], [5.69955, -0.0, 1.89985], [5.69955, 1.89985, -0.0], [3.7997, -0.0, 3.7997], [3.7997, 1.89985, 5.69955], [5.69955, -0.0, 5.69955], [5.69955, 1.89985, 3.7997], [3.7997, -0.0, 7.5994], [3.7997, 1.89985, 9.49925], [5.69955, -0.0, 9.49925], [5.69955, 1.89985, 7.5994], [3.7997, 3.7997, -0.0], [3.7997, 5.69955, 1.89985], [5.69955, 3.7997, 1.89985], [5.69955, 5.69955, -0.0], [3.7997, 3.7997, 3.7997], [3.7997, 5.69955, 5.69955], [5.69955, 3.7997, 5.69955], [5.69955, 5.69955, 3.7997], [3.7997, 3.7997, 7.5994], [3.7997, 5.69955, 9.49925], [5.69955, 3.7997, 9.49925], [5.69955, 5.69955, 7.5994], [3.7997, 7.5994, -0.0], [3.7997, 9.49925, 1.89985], [5.69955, 7.5994, 1.89985], [5.69955, 9.49925, -0.0], [3.7997, 7.5994, 3.7997], [3.7997, 9.49925, 5.69955], [5.69955, 7.5994, 5.69955], [5.69955, 9.49925, 3.7997], [3.7997, 7.5994, 7.5994], [3.7997, 9.49925, 9.49925], [5.69955, 7.5994, 9.49925], [5.69955, 9.49925, 7.5994], [7.5994, -0.0, -0.0], [7.5994, 1.89985, 1.89985], [9.49925, -0.0, 1.89985], [9.49925, 1.89985, -0.0], [7.5994, -0.0, 3.7997], [7.5994, 1.89985, 5.69955], [9.49925, -0.0, 5.69955], [9.49925, 1.89985, 3.7997], [7.5994, -0.0, 7.5994], [7.5994, 1.89985, 9.49925], [9.49925, -0.0, 9.49925], [9.49925, 1.89985, 7.5994], [7.5994, 3.7997, -0.0], [7.5994, 5.69955, 1.89985], [9.49925, 3.7997, 1.89985], [9.49925, 5.69955, -0.0], [7.5994, 3.7997, 3.7997], [7.5994, 5.69955, 5.69955], [9.49925, 3.7997, 5.69955], [9.49925, 5.69955, 3.7997], [7.5994, 3.7997, 7.5994], [7.5994, 5.69955, 9.49925], [9.49925, 3.7997, 9.49925], [9.49925, 5.69955, 7.5994], [7.5994, 7.5994, -0.0], [7.5994, 9.49925, 1.89985], [9.49925, 7.5994, 1.89985], [9.49925, 9.49925, -0.0], [7.5994, 7.5994, 3.7997], [7.5994, 9.49925, 5.69955], [9.49925, 7.5994, 5.69955], [9.49925, 9.49925, 3.7997], [7.5994, 7.5994, 7.5994], [7.5994, 9.49925, 9.49925], [9.49925, 7.5994, 9.49925], [9.49925, 9.49925, 7.5994]]}}, {"cell": "grain with one Tl", "site": "in place of one Rh, 12 neighbours at 2.75 Å and the next at 3.79", "energy_from_the_grain_eV": 0.0, "k_mesh": [6, 6, 6], "energy_eV": -697891.6744021933, "stress_GPa": [[-1.6128, -0.0, -0.0], [-0.0, -1.6128, -0.0], [-0.0, -0.0, -1.6128]], "total_site_moment_bohr_magnetons": 0.0, "start_made_by": "relaxation in the learned potential PET-OMat", "start_angstrom": {"symbols": ["Tl", "Rh", "Rh", "Rh", "Rh", "Rh", "Rh", "Rh", "Rh", "Rh", "Rh", "Rh", "Rh", "Rh", "Rh", "Rh", "Rh", "Rh", "Rh", "Rh", "Rh", "Rh", "Rh", "Rh", "Rh", "Rh", "Rh", "Rh", "Rh", "Rh", "Rh", "Rh", "Rh", "Rh", "Rh", "Rh", "Rh", "Rh", "Rh", "Rh", "Rh", "Rh", "Rh", "Rh", "Rh", "Rh", "Rh", "Rh", "Rh", "Rh", "Rh", "Rh", "Rh", "Rh", "Rh", "Rh", "Rh", "Rh", "Rh", "Rh", "Rh", "Rh", "Rh", "Rh", "Rh", "Rh", "Rh", "Rh", "Rh", "Rh", "Rh", "Rh", "Rh", "Rh", "Rh", "Rh", "Rh", "Rh", "Rh", "Rh", "Rh", "Rh", "Rh", "Rh", "Rh", "Rh", "Rh", "Rh", "Rh", "Rh", "Rh", "Rh", "Rh", "Rh", "Rh", "Rh", "Rh", "Rh", "Rh", "Rh", "Rh", "Rh", "Rh", "Rh", "Rh", "Rh", "Rh", "Rh"], "cell": [[11.3991, 0.0, 0.0], [0.0, 11.3991, 0.0], [0.0, 0.0, 11.3991]], "positions": [[0.001142, 0.002503, 0.005775], [0.001142, 1.954106, 1.957378], [1.952744, 0.002503, 1.957378], [1.952744, 1.954106, 0.005775], [0.001142, 0.002503, 3.799482], [0.001142, 1.903613, 5.705325], [1.902251, 0.002503, 5.705325], [1.905787, 1.907148, 3.813287], [0.001142, 0.002503, 7.611169], [0.001142, 1.954106, 9.453273], [1.952744, 0.002503, 9.453273], [1.905787, 1.907148, 7.597363], [0.001142, 3.79621, 0.005775], [0.001142, 5.702053, 1.906885], [1.905787, 3.810015, 1.91042], [1.902251, 5.702053, 0.005775], [0.001142, 3.816971, 3.820243], [0.001142, 5.702053, 5.705325], [1.905496, 3.804501, 5.705325], [1.905496, 5.702053, 3.807773], [0.001142, 3.816971, 7.590407], [0.001142, 5.702053, 9.503766], [1.905787, 3.810015, 9.50023], [1.905496, 5.702053, 7.602878], [0.001142, 7.607897, 0.005775], [0.001142, 9.450001, 1.957378], [1.905787, 7.594091, 1.91042], [1.952744, 9.450001, 0.005775], [0.001142, 7.587135, 3.820243], [0.001142, 9.500494, 5.705325], [1.905496, 7.599606, 5.705325], [1.905787, 9.496958, 3.813287], [0.001142, 7.587135, 7.590407], [0.001142, 9.450001, 9.453273], [1.905787, 7.594091, 9.50023], [1.905787, 9.496958, 7.597363], [3.794848, 0.002503, 0.005775], [3.808653, 1.907148, 1.91042], [5.700692, 0.002503, 1.906885], [5.700692, 1.903613, 0.005775], [3.81561, 0.002503, 3.820243], [3.803139, 1.906858, 5.705325], [5.700692, 0.002503, 5.705325], [5.700692, 1.906858, 3.807773], [3.81561, 0.002503, 7.590407], [3.808653, 1.907148, 9.50023], [5.700692, 0.002503, 9.503766], [5.700692, 1.906858, 7.602878], [3.81561, 3.816971, 0.005775], [3.803139, 5.702053, 1.91013], [5.700692, 3.804501, 1.91013], [5.700692, 5.702053, 0.005775], [3.802847, 3.804209, 3.807481], [3.802969, 5.702053, 5.705325], [5.700692, 3.80433, 5.705325], [5.700692, 5.702053, 3.807602], [3.802847, 3.804209, 7.603169], [3.803139, 5.702053, 9.50052], [5.700692, 3.804501, 9.50052], [5.700692, 5.702053, 7.603048], [3.81561, 7.587135, 0.005775], [3.808653, 9.496958, 1.91042], [5.700692, 7.599606, 1.91013], [5.700692, 9.500494, 0.005775], [3.802847, 7.599897, 3.807481], [3.803139, 9.497248, 5.705325], [5.700692, 7.599776, 5.705325], [5.700692, 9.497248, 3.807773], [3.802847, 7.599897, 7.603169], [3.808653, 9.496958, 9.50023], [5.700692, 7.599606, 9.50052], [5.700692, 9.497248, 7.602878], [7.606535, 0.002503, 0.005775], [7.59273, 1.907148, 1.91042], [9.448639, 0.002503, 1.957378], [9.448639, 1.954106, 0.005775], [7.585774, 0.002503, 3.820243], [7.598244, 1.906858, 5.705325], [9.499132, 0.002503, 5.705325], [9.495596, 1.907148, 3.813287], [7.585774, 0.002503, 7.590407], [7.59273, 1.907148, 9.50023], [9.448639, 0.002503, 9.453273], [9.495596, 1.907148, 7.597363], [7.585774, 3.816971, 0.005775], [7.598244, 5.702053, 1.91013], [9.495596, 3.810015, 1.91042], [9.499132, 5.702053, 0.005775], [7.598536, 3.804209, 3.807481], [7.598414, 5.702053, 5.705325], [9.495887, 3.804501, 5.705325], [9.495887, 5.702053, 3.807773], [7.598536, 3.804209, 7.603169], [7.598244, 5.702053, 9.50052], [9.495596, 3.810015, 9.50023], [9.495887, 5.702053, 7.602878], [7.585774, 7.587135, 0.005775], [7.59273, 9.496958, 1.91042], [9.495596, 7.594091, 1.91042], [9.448639, 9.450001, 0.005775], [7.598536, 7.599897, 3.807481], [7.598244, 9.497248, 5.705325], [9.495887, 7.599606, 5.705325], [9.495596, 9.496958, 3.813287], [7.598536, 7.599897, 7.603169], [7.59273, 9.496958, 9.50023], [9.495596, 7.594091, 9.50023], [9.495596, 9.496958, 7.597363]]}, "relaxed_by_dft_angstrom": {"symbols": ["Tl", "Rh", "Rh", "Rh", "Rh", "Rh", "Rh", "Rh", "Rh", "Rh", "Rh", "Rh", "Rh", "Rh", "Rh", "Rh", "Rh", "Rh", "Rh", "Rh", "Rh", "Rh", "Rh", "Rh", "Rh", "Rh", "Rh", "Rh", "Rh", "Rh", "Rh", "Rh", "Rh", "Rh", "Rh", "Rh", "Rh", "Rh", "Rh", "Rh", "Rh", "Rh", "Rh", "Rh", "Rh", "Rh", "Rh", "Rh", "Rh", "Rh", "Rh", "Rh", "Rh", "Rh", "Rh", "Rh", "Rh", "Rh", "Rh", "Rh", "Rh", "Rh", "Rh", "Rh", "Rh", "Rh", "Rh", "Rh", "Rh", "Rh", "Rh", "Rh", "Rh", "Rh", "Rh", "Rh", "Rh", "Rh", "Rh", "Rh", "Rh", "Rh", "Rh", "Rh", "Rh", "Rh", "Rh", "Rh", "Rh", "Rh", "Rh", "Rh", "Rh", "Rh", "Rh", "Rh", "Rh", "Rh", "Rh", "Rh", "Rh", "Rh", "Rh", "Rh", "Rh", "Rh", "Rh", "Rh"], "cell": [[11.3991, 0.0, 0.0], [0.0, 11.3991, 0.0], [0.0, 0.0, 11.3991]], "positions": [[0.001142, 0.002503, 0.005775], [0.001142, 1.950329, 1.953601], [1.948967, 0.002503, 1.953601], [1.948967, 1.950329, 0.005775], [0.001142, 0.002503, 3.798469], [0.001142, 1.902407, 5.705325], [1.901046, 0.002503, 5.705325], [1.905843, 1.907205, 3.812806], [0.001142, 0.002503, 7.612182], [0.001142, 1.950329, 9.457049], [1.948967, 0.002503, 9.457049], [1.905843, 1.907205, 7.597844], [0.001142, 3.795197, 0.005775], [0.001142, 5.702053, 1.905679], [1.905843, 3.809534, 1.910477], [1.901046, 5.702053, 0.005775], [0.001142, 3.817033, 3.820305], [0.001142, 5.702053, 5.705325], [1.905189, 3.804322, 5.705325], [1.905189, 5.702053, 3.807594], [0.001142, 3.817033, 7.590345], [0.001142, 5.702053, 9.504971], [1.905843, 3.809534, 9.500173], [1.905189, 5.702053, 7.603056], [0.001142, 7.60891, 0.005775], [0.001142, 9.453777, 1.953601], [1.905843, 7.594572, 1.910477], [1.948967, 9.453777, 0.005775], [0.001142, 7.587073, 3.820305], [0.001142, 9.501699, 5.705325], [1.905189, 7.599784, 5.705325], [1.905843, 9.496901, 3.812806], [0.001142, 7.587073, 7.590345], [0.001142, 9.453777, 9.457049], [1.905843, 7.594572, 9.500173], [1.905843, 9.496901, 7.597844], [3.793835, 0.002503, 0.005775], [3.808173, 1.907205, 1.910477], [5.700692, 0.002503, 1.905679], [5.700692, 1.902407, 0.005775], [3.815672, 0.002503, 3.820305], [3.802961, 1.90655, 5.705325], [5.700692, 0.002503, 5.705325], [5.700692, 1.90655, 3.807594], [3.815672, 0.002503, 7.590345], [3.808173, 1.907205, 9.500173], [5.700692, 0.002503, 9.504971], [5.700692, 1.90655, 7.603056], [3.815672, 3.817033, 0.005775], [3.802961, 5.702053, 1.909822], [5.700692, 3.804322, 1.909822], [5.700692, 5.702053, 0.005775], [3.802015, 3.803376, 3.806648], [3.803435, 5.702053, 5.705325], [5.700692, 3.804796, 5.705325], [5.700692, 5.702053, 3.808068], [3.802015, 3.803376, 7.604002], [3.802961, 5.702053, 9.500828], [5.700692, 3.804322, 9.500828], [5.700692, 5.702053, 7.602582], [3.815672, 7.587073, 0.005775], [3.808173, 9.496901, 1.910477], [5.700692, 7.599784, 1.909822], [5.700692, 9.501699, 0.005775], [3.802015, 7.60073, 3.806648], [3.802961, 9.497556, 5.705325], [5.700692, 7.59931, 5.705325], [5.700692, 9.497556, 3.807594], [3.802015, 7.60073, 7.604002], [3.808173, 9.496901, 9.500173], [5.700692, 7.599784, 9.500828], [5.700692, 9.497556, 7.603056], [7.607548, 0.002503, 0.005775], [7.593211, 1.907205, 1.910477], [9.452416, 0.002503, 1.953601], [9.452416, 1.950329, 0.005775], [7.585712, 0.002503, 3.820305], [7.598422, 1.90655, 5.705325], [9.500338, 0.002503, 5.705325], [9.49554, 1.907205, 3.812806], [7.585712, 0.002503, 7.590345], [7.593211, 1.907205, 9.500173], [9.452416, 0.002503, 9.457049], [9.49554, 1.907205, 7.597844], [7.585712, 3.817033, 0.005775], [7.598422, 5.702053, 1.909822], [9.49554, 3.809534, 1.910477], [9.500338, 5.702053, 0.005775], [7.599369, 3.803376, 3.806648], [7.597949, 5.702053, 5.705325], [9.496194, 3.804322, 5.705325], [9.496194, 5.702053, 3.807594], [7.599369, 3.803376, 7.604002], [7.598422, 5.702053, 9.500828], [9.49554, 3.809534, 9.500173], [9.496194, 5.702053, 7.603056], [7.585712, 7.587073, 0.005775], [7.593211, 9.496901, 1.910477], [9.49554, 7.594572, 1.910477], [9.452416, 9.453777, 0.005775], [7.599369, 7.60073, 3.806648], [7.598422, 9.497556, 5.705325], [9.496194, 7.599784, 5.705325], [9.49554, 9.496901, 3.812806], [7.599369, 7.60073, 7.604002], [7.593211, 9.496901, 9.500173], [9.49554, 7.594572, 9.500173], [9.49554, 9.496901, 7.597844]]}}, {"cell": "clean Σ5(210) tilt boundary", "k_mesh": [4, 4, 2], "energy_eV": -564531.9694971903, "stress_GPa": [[2.7026, -0.0021, 0.0071], [-0.0021, 3.1722, 0.1587], [0.0071, 0.1587, -0.5658]], "total_site_moment_bohr_magnetons": 0.0, "start_made_by": "relaxation in the learned potential PET-OMat", "start_angstrom": {"symbols": ["Rh", "Rh", "Rh", "Rh", "Rh", "Rh", "Rh", "Rh", "Rh", "Rh", "Rh", "Rh", "Rh", "Rh", "Rh", "Rh", "Rh", "Rh", "Rh", "Rh", "Rh", "Rh", "Rh", "Rh", "Rh", "Rh", "Rh", "Rh", "Rh", "Rh", "Rh", "Rh", "Rh", "Rh", "Rh", "Rh", "Rh", "Rh", "Rh", "Rh", "Rh", "Rh", "Rh", "Rh", "Rh", "Rh", "Rh", "Rh", "Rh", "Rh", "Rh", "Rh", "Rh", "Rh", "Rh", "Rh", "Rh", "Rh", "Rh", "Rh", "Rh", "Rh", "Rh", "Rh", "Rh", "Rh", "Rh", "Rh", "Rh", "Rh", "Rh", "Rh", "Rh", "Rh", "Rh", "Rh", "Rh", "Rh", "Rh", "Rh", "Rh", "Rh", "Rh", "Rh", "Rh", "Rh", "Rh", "Rh"], "cell": [[7.5994, 0.0, 0.0], [0.0, 8.496387, -0.0], [1.89985, 0.849639, 19.427952]], "positions": [[7.596911, 0.836506, 15.005157], [1.896369, 2.531126, 16.192965], [7.596736, 4.255372, 16.850908], [7.596202, 1.684321, 17.705224], [1.896916, 3.423591, 18.623136], [9.496201, 0.852896, 19.439225], [1.896686, 1.680757, 0.827361], [3.796801, 3.420027, 1.745274], [3.796267, 0.848975, 2.59959], [1.897233, 2.573221, 3.257532], [1.896242, 8.516035, 4.44534], [1.897138, 2.530826, 13.818688], [3.796963, 4.25387, 13.189652], [7.596602, 1.695828, 12.287103], [1.897002, 3.428411, 11.379844], [1.896753, 0.853775, 10.612865], [7.596351, 2.552174, 9.725249], [1.896849, 4.250572, 8.837632], [1.896601, 1.675936, 8.070653], [3.7964, 3.408519, 7.163394], [7.59604, 0.850477, 6.260846], [1.896464, 2.573521, 5.631809], [1.897361, 5.0847, 15.005157], [3.796219, 6.77932, 16.192965], [1.897186, 8.503566, 16.850908], [1.896652, 5.932514, 17.705224], [3.796766, 7.671784, 18.623136], [3.796651, 5.10109, 19.439225], [3.796536, 5.928951, 0.827361], [5.696651, 7.668221, 1.745274], [5.696117, 5.097169, 2.59959], [3.797083, 6.821415, 3.257532], [3.796092, 4.267841, 4.44534], [3.796988, 6.77902, 13.818688], [5.696813, 8.502064, 13.189652], [1.897052, 5.944022, 12.287103], [3.796852, 7.676605, 11.379844], [3.796603, 5.101969, 10.612865], [1.896801, 6.800368, 9.725249], [3.796699, 8.498766, 8.837632], [3.796451, 5.92413, 8.070653], [5.69625, 7.656713, 7.163394], [1.89649, 5.098671, 6.260846], [3.796314, 6.821715, 5.631809], [3.797211, 0.836506, 15.005157], [5.696069, 2.531126, 16.192965], [3.797036, 4.255372, 16.850908], [3.796502, 1.684321, 17.705224], [5.696616, 3.423591, 18.623136], [5.696501, 0.852896, 19.439225], [5.696386, 1.680757, 0.827361], [7.596501, 3.420027, 1.745274], [7.595967, 0.848975, 2.59959], [5.696933, 2.573221, 3.257532], [5.695942, 8.516035, 4.44534], [5.696838, 2.530826, 13.818688], [7.596663, 4.25387, 13.189652], [3.796902, 1.695828, 12.287103], [5.696702, 3.428411, 11.379844], [5.696453, 0.853775, 10.612865], [3.796651, 2.552174, 9.725249], [5.696549, 4.250572, 8.837632], [5.696301, 1.675936, 8.070653], [7.5961, 3.408519, 7.163394], [3.79634, 0.850477, 6.260846], [5.696164, 2.573521, 5.631809], [5.697061, 5.0847, 15.005157], [7.595919, 6.77932, 16.192965], [5.696886, 8.503566, 16.850908], [5.696352, 5.932514, 17.705224], [7.596466, 7.671784, 18.623136], [7.596351, 5.10109, 19.439225], [7.596236, 5.928951, 0.827361], [1.896951, 7.668221, 1.745274], [1.896417, 5.097169, 2.59959], [7.596783, 6.821415, 3.257532], [7.595792, 4.267841, 4.44534], [7.596688, 6.77902, 13.818688], [1.897113, 8.502064, 13.189652], [5.696752, 5.944022, 12.287103], [7.596552, 7.676605, 11.379844], [7.596303, 5.101969, 10.612865], [5.696501, 6.800368, 9.725249], [7.596399, 8.498766, 8.837632], [7.596151, 5.92413, 8.070653], [1.89655, 7.656713, 7.163394], [5.69619, 5.098671, 6.260846], [7.596014, 6.821715, 5.631809]]}, "relaxed_by_dft_angstrom": {"symbols": ["Rh", "Rh", "Rh", "Rh", "Rh", "Rh", "Rh", "Rh", "Rh", "Rh", "Rh", "Rh", "Rh", "Rh", "Rh", "Rh", "Rh", "Rh", "Rh", "Rh", "Rh", "Rh", "Rh", "Rh", "Rh", "Rh", "Rh", "Rh", "Rh", "Rh", "Rh", "Rh", "Rh", "Rh", "Rh", "Rh", "Rh", "Rh", "Rh", "Rh", "Rh", "Rh", "Rh", "Rh", "Rh", "Rh", "Rh", "Rh", "Rh", "Rh", "Rh", "Rh", "Rh", "Rh", "Rh", "Rh", "Rh", "Rh", "Rh", "Rh", "Rh", "Rh", "Rh", "Rh", "Rh", "Rh", "Rh", "Rh", "Rh", "Rh", "Rh", "Rh", "Rh", "Rh", "Rh", "Rh", "Rh", "Rh", "Rh", "Rh", "Rh", "Rh", "Rh", "Rh", "Rh", "Rh", "Rh", "Rh"], "cell": [[7.5994, 0.0, 0.0], [0.0, 8.496387, 0.0], [1.89985, 0.849639, 19.427952]], "positions": [[7.595962, 0.841296, 15.005958], [1.896758, 2.525566, 16.189626], [7.596158, 4.248913, 16.848943], [7.596286, 1.689015, 17.716174], [1.896842, 3.413995, 18.619415], [9.496201, 0.852897, 19.439225], [1.896761, 1.690352, 0.831082], [3.796716, 3.415333, 1.734323], [3.796845, 0.855435, 2.601555], [1.896845, 2.578782, 3.260871], [1.89719, 8.511245, 4.444539], [1.896626, 2.529513, 13.820144], [3.796508, 4.249525, 13.188499], [7.596105, 1.703137, 12.272318], [1.896562, 3.425291, 11.381947], [1.896592, 0.853884, 10.609467], [7.596351, 2.552174, 9.725249], [1.89701, 4.250464, 8.84103], [1.89704, 1.679057, 8.068551], [3.796898, 3.40121, 7.178179], [7.596494, 0.854823, 6.261998], [1.896976, 2.574835, 5.630353], [1.896412, 5.08949, 15.005958], [3.796608, 6.773759, 16.189626], [1.896608, 8.497106, 16.848943], [1.896736, 5.937208, 17.716174], [3.796692, 7.662189, 18.619415], [3.796651, 5.10109, 19.439225], [3.796611, 5.938546, 0.831082], [5.696566, 7.663527, 1.734323], [5.696695, 5.103628, 2.601555], [3.796695, 6.826975, 3.260871], [3.79704, 4.263051, 4.444539], [3.796476, 6.777706, 13.820144], [5.696358, 8.497718, 13.188499], [1.896555, 5.951331, 12.272318], [3.796412, 7.673484, 11.381947], [3.796442, 5.102077, 10.609467], [1.896801, 6.800367, 9.725249], [3.79686, 8.498657, 8.84103], [3.79689, 5.92725, 8.068551], [5.696748, 7.649404, 7.178179], [1.896944, 5.103017, 6.261998], [3.796826, 6.823028, 5.630353], [3.796262, 0.841296, 15.005958], [5.696458, 2.525566, 16.189626], [3.796458, 4.248913, 16.848943], [3.796586, 1.689015, 17.716174], [5.696542, 3.413995, 18.619415], [5.696501, 0.852897, 19.439225], [5.696461, 1.690352, 0.831082], [7.596416, 3.415333, 1.734323], [7.596545, 0.855435, 2.601555], [5.696545, 2.578782, 3.260871], [5.69689, 8.511245, 4.444539], [5.696326, 2.529513, 13.820144], [7.596208, 4.249525, 13.188499], [3.796405, 1.703137, 12.272318], [5.696262, 3.425291, 11.381947], [5.696292, 0.853884, 10.609467], [3.796651, 2.552174, 9.725249], [5.69671, 4.250464, 8.84103], [5.69674, 1.679057, 8.068551], [7.596598, 3.40121, 7.178179], [3.796794, 0.854823, 6.261998], [5.696676, 2.574835, 5.630353], [5.696112, 5.08949, 15.005958], [7.596308, 6.773759, 16.189626], [5.696308, 8.497106, 16.848943], [5.696436, 5.937208, 17.716174], [7.596392, 7.662189, 18.619415], [7.596351, 5.10109, 19.439225], [7.596311, 5.938546, 0.831082], [1.896866, 7.663527, 1.734323], [1.896995, 5.103628, 2.601555], [7.596395, 6.826975, 3.260871], [7.59674, 4.263051, 4.444539], [7.596176, 6.777706, 13.820144], [1.896658, 8.497718, 13.188499], [5.696255, 5.951331, 12.272318], [7.596112, 7.673484, 11.381947], [7.596142, 5.102077, 10.609467], [5.696501, 6.800367, 9.725249], [7.59656, 8.498657, 8.84103], [7.59659, 5.92725, 8.068551], [1.897048, 7.649404, 7.178179], [5.696644, 5.103017, 6.261998], [7.596526, 6.823028, 5.630353]]}}, {"cell": "Σ5(210) tilt boundary with one Tl", "site": "in place of one Rh, 0.0 Å from site 2, 12 neighbours at 2.84–2.91 Å and the next at 3.80", "energy_from_the_grain_eV": -1.139, "k_mesh": [4, 4, 2], "energy_eV": -569575.4541629818, "stress_GPa": [[1.2983, -0.0012, 0.0083], [-0.0012, 1.7244, 0.1048], [0.0083, 0.1048, -2.3414]], "total_site_moment_bohr_magnetons": 0.0, "start_made_by": "relaxation in the learned potential PET-OMat", "start_angstrom": {"symbols": ["Rh", "Rh", "Rh", "Rh", "Rh", "Rh", "Rh", "Rh", "Rh", "Rh", "Rh", "Rh", "Rh", "Rh", "Rh", "Rh", "Rh", "Rh", "Rh", "Rh", "Rh", "Rh", "Tl", "Rh", "Rh", "Rh", "Rh", "Rh", "Rh", "Rh", "Rh", "Rh", "Rh", "Rh", "Rh", "Rh", "Rh", "Rh", "Rh", "Rh", "Rh", "Rh", "Rh", "Rh", "Rh", "Rh", "Rh", "Rh", "Rh", "Rh", "Rh", "Rh", "Rh", "Rh", "Rh", "Rh", "Rh", "Rh", "Rh", "Rh", "Rh", "Rh", "Rh", "Rh", "Rh", "Rh", "Rh", "Rh", "Rh", "Rh", "Rh", "Rh", "Rh", "Rh", "Rh", "Rh", "Rh", "Rh", "Rh", "Rh", "Rh", "Rh", "Rh", "Rh", "Rh", "Rh", "Rh", "Rh"], "cell": [[7.5994, 0.0, 0.0], [0.0, 8.496387, 0.0], [1.89985, 0.849639, 19.427952]], "positions": [[7.582302, 0.848795, 15.011347], [1.897938, 2.47617, 16.206246], [7.567249, 4.233788, 16.939005], [7.593971, 1.682433, 17.735189], [1.898281, 3.420043, 18.627773], [9.497993, 0.858462, 19.459661], [1.898477, 1.696797, 0.846567], [3.798279, 3.424254, 1.76245], [3.798264, 0.864718, 2.628089], [1.895005, 2.58283, 3.271789], [1.89666, 8.516078, 4.454843], [1.895068, 2.475229, 13.809959], [3.82878, 4.229479, 13.109072], [7.590135, 1.690965, 12.264912], [1.895323, 3.428585, 11.386802], [1.895332, 0.855909, 10.602034], [7.594431, 2.55421, 9.720572], [1.895794, 4.250865, 8.837978], [1.895558, 1.681879, 8.065028], [3.794525, 3.403353, 7.176089], [7.594087, 0.859296, 6.260256], [1.895315, 2.577828, 5.634967], [1.897023, 5.083457, 15.013622], [3.854454, 6.807038, 16.202909], [1.898059, 8.473098, 16.877789], [1.898138, 5.977291, 17.767673], [3.798677, 7.665353, 18.650951], [3.794864, 5.109858, 19.477541], [3.798035, 5.943919, 0.85666], [5.697832, 7.674264, 1.757771], [5.698012, 5.111142, 2.630403], [3.798596, 6.835542, 3.273306], [3.796052, 4.264984, 4.457073], [3.85122, 6.802445, 13.814789], [5.695643, 8.513393, 13.149525], [1.895406, 5.987542, 12.231634], [3.794861, 7.673471, 11.362227], [3.790894, 5.10593, 10.585031], [1.895403, 6.810727, 9.701367], [3.796439, 8.504565, 8.829921], [3.795575, 5.929304, 8.057682], [5.696181, 7.652619, 7.17324], [1.895921, 5.10654, 6.261958], [3.794424, 6.827708, 5.632786], [3.808413, 0.847628, 15.011275], [5.69751, 2.528349, 16.198247], [3.827725, 4.233789, 16.939655], [3.802251, 1.682545, 17.735364], [5.698253, 3.406755, 18.657752], [5.697931, 0.858838, 19.478517], [5.697676, 1.69672, 0.846115], [7.598195, 3.419087, 1.750585], [7.59822, 0.863883, 2.618951], [5.70162, 2.582517, 3.271071], [5.696818, 8.515983, 4.452185], [5.694952, 2.525988, 13.822479], [7.561248, 4.229783, 13.110824], [3.800609, 1.690767, 12.264998], [5.694974, 3.414211, 11.354763], [5.694873, 0.85385, 10.584187], [3.795421, 2.55412, 9.720634], [5.695205, 4.254232, 8.829036], [5.695215, 1.681928, 8.058706], [7.597081, 3.403413, 7.176585], [3.79696, 0.859764, 6.260399], [5.695415, 2.581278, 5.633171], [5.694278, 5.094463, 15.011876], [7.541835, 6.806705, 16.202014], [5.697909, 8.516104, 16.902944], [5.698144, 5.938111, 17.761439], [7.59755, 7.665192, 18.650402], [7.601395, 5.109908, 19.477363], [7.597657, 5.950886, 0.865903], [1.898843, 7.673981, 1.757998], [1.898777, 5.111363, 2.630395], [7.597721, 6.838288, 3.272094], [7.597028, 4.264116, 4.456325], [7.539387, 6.801873, 13.814755], [1.89531, 8.468228, 13.176653], [5.695278, 5.948552, 12.236376], [7.594961, 7.673368, 11.362156], [7.598879, 5.105638, 10.585348], [5.694814, 6.802616, 9.71115], [7.594235, 8.504498, 8.830123], [7.594922, 5.928821, 8.059028], [1.895701, 7.652978, 7.176958], [5.695608, 5.107946, 6.261397], [7.596131, 6.826211, 5.632317]]}, "relaxed_by_dft_angstrom": {"symbols": ["Rh", "Rh", "Rh", "Rh", "Rh", "Rh", "Rh", "Rh", "Rh", "Rh", "Rh", "Rh", "Rh", "Rh", "Rh", "Rh", "Rh", "Rh", "Rh", "Rh", "Rh", "Rh", "Tl", "Rh", "Rh", "Rh", "Rh", "Rh", "Rh", "Rh", "Rh", "Rh", "Rh", "Rh", "Rh", "Rh", "Rh", "Rh", "Rh", "Rh", "Rh", "Rh", "Rh", "Rh", "Rh", "Rh", "Rh", "Rh", "Rh", "Rh", "Rh", "Rh", "Rh", "Rh", "Rh", "Rh", "Rh", "Rh", "Rh", "Rh", "Rh", "Rh", "Rh", "Rh", "Rh", "Rh", "Rh", "Rh", "Rh", "Rh", "Rh", "Rh", "Rh", "Rh", "Rh", "Rh", "Rh", "Rh", "Rh", "Rh", "Rh", "Rh", "Rh", "Rh", "Rh", "Rh", "Rh", "Rh"], "cell": [[7.5994, 0.0, 0.0], [0.0, 8.496387, 0.0], [1.89985, 0.849639, 19.427952]], "positions": [[7.587703, 0.847, 15.010363], [1.897581, 2.478498, 16.207245], [7.558624, 4.236037, 16.944535], [7.592501, 1.683538, 17.73349], [1.897716, 3.42419, 18.627062], [9.496976, 0.858094, 19.462881], [1.896259, 1.695037, 0.845398], [3.797901, 3.426397, 1.762714], [3.79764, 0.865455, 2.628128], [1.894935, 2.582325, 3.271291], [1.896149, 8.517764, 4.453094], [1.89641, 2.47112, 13.809797], [3.837041, 4.230434, 13.106858], [7.589512, 1.690106, 12.266472], [1.895899, 3.430368, 11.387146], [1.895725, 0.85408, 10.599802], [7.597032, 2.552842, 9.721843], [1.896409, 4.250731, 8.836958], [1.896426, 1.681171, 8.063864], [3.793069, 3.403671, 7.176274], [7.593783, 0.859621, 6.257401], [1.895673, 2.578964, 5.634437], [1.896866, 5.06564, 15.01027], [3.853339, 6.809406, 16.205658], [1.897417, 8.475244, 16.876628], [1.89762, 5.972928, 17.749551], [3.796113, 7.66911, 18.65181], [3.793105, 5.110268, 19.477936], [3.797787, 5.942772, 0.855282], [5.697381, 7.674984, 1.759753], [5.69785, 5.111809, 2.633404], [3.797379, 6.835776, 3.273996], [3.795533, 4.266015, 4.456598], [3.852007, 6.807809, 13.816929], [5.695877, 8.513166, 13.153517], [1.896032, 5.978774, 12.252017], [3.794336, 7.673731, 11.361123], [3.790862, 5.1057, 10.586318], [1.896136, 6.807158, 9.702684], [3.796807, 8.503814, 8.827332], [3.796769, 5.930442, 8.057312], [5.696215, 7.653245, 7.172711], [1.89671, 5.106133, 6.258463], [3.794972, 6.828556, 5.633553], [3.804944, 0.84656, 15.009886], [5.697451, 2.527831, 16.196853], [3.835363, 4.236107, 16.944344], [3.802143, 1.683328, 17.733458], [5.697128, 3.410451, 18.65923], [5.697376, 0.856938, 19.476685], [5.698351, 1.694867, 0.84461], [7.596656, 3.418825, 1.751512], [7.597298, 0.862927, 2.62238], [5.700641, 2.580351, 3.271495], [5.697366, 8.516756, 4.453433], [5.695188, 2.524429, 13.824109], [7.554684, 4.230497, 13.107191], [3.801912, 1.689866, 12.26623], [5.695503, 3.414638, 11.352825], [5.695764, 0.851851, 10.583992], [3.794398, 2.552595, 9.7221], [5.695379, 4.25586, 8.826722], [5.695725, 1.681618, 8.05884], [7.598522, 3.404334, 7.176727], [3.798024, 0.85974, 6.256515], [5.695912, 2.584017, 5.634146], [5.696247, 5.097038, 15.010373], [7.541561, 6.809795, 16.205559], [5.697198, 8.516648, 16.896294], [5.697312, 5.940021, 17.762867], [7.598464, 7.669061, 18.652083], [7.601593, 5.110607, 19.478142], [7.59688, 5.947515, 0.864285], [1.897723, 7.674823, 1.759046], [1.897279, 5.111928, 2.629968], [7.597896, 6.836653, 3.273736], [7.597607, 4.265943, 4.457115], [7.539188, 6.807492, 13.816959], [1.896095, 8.467278, 13.172163], [5.69547, 5.946982, 12.240639], [7.596978, 7.673994, 11.361462], [7.600165, 5.105931, 10.586045], [5.695567, 6.799348, 9.71418], [7.59497, 8.50377, 8.827997], [7.59483, 5.929022, 8.059336], [1.895563, 7.654708, 7.174508], [5.695095, 5.107122, 6.257234], [7.595919, 6.82744, 5.633831]]}}, {"cell": "Σ5(210) tilt boundary with one Tl", "site": "in place of one Rh, 0.3 Å from site 3, 11 neighbours at 2.71–3.03 Å and the next at 3.39", "energy_from_the_grain_eV": -0.796, "k_mesh": [4, 4, 2], "energy_eV": -569575.1243337162, "stress_GPa": [[1.2381, -0.0012, 0.003], [-0.0012, 1.645, 0.0487], [0.003, 0.0487, -1.9195]], "total_site_moment_bohr_magnetons": 0.0, "start_made_by": "relaxation in the learned potential PET-OMat", "start_angstrom": {"symbols": ["Rh", "Rh", "Rh", "Rh", "Rh", "Rh", "Rh", "Rh", "Rh", "Rh", "Rh", "Rh", "Rh", "Rh", "Rh", "Rh", "Rh", "Rh", "Rh", "Rh", "Rh", "Rh", "Rh", "Rh", "Rh", "Rh", "Rh", "Rh", "Rh", "Rh", "Rh", "Rh", "Rh", "Rh", "Rh", "Rh", "Rh", "Rh", "Rh", "Rh", "Rh", "Rh", "Rh", "Rh", "Rh", "Rh", "Rh", "Rh", "Rh", "Rh", "Rh", "Rh", "Rh", "Rh", "Rh", "Rh", "Tl", "Rh", "Rh", "Rh", "Rh", "Rh", "Rh", "Rh", "Rh", "Rh", "Rh", "Rh", "Rh", "Rh", "Rh", "Rh", "Rh", "Rh", "Rh", "Rh", "Rh", "Rh", "Rh", "Rh", "Rh", "Rh", "Rh", "Rh", "Rh", "Rh", "Rh", "Rh"], "cell": [[7.5994, 0.0, 0.0], [0.0, 8.496387, 0.0], [1.89985, 0.849639, 19.427952]], "positions": [[7.595589, 0.888604, 15.014362], [1.897441, 2.591498, 16.194118], [7.596538, 4.286663, 16.883099], [7.597167, 1.740101, 17.726692], [1.893439, 3.455967, 18.641998], [9.495838, 0.898758, 19.446434], [1.897526, 1.733727, 0.842999], [3.798165, 3.458322, 1.749739], [3.798427, 0.896352, 2.611424], [1.897377, 2.624063, 3.262575], [1.896553, 8.51798, 4.438069], [2.006874, 2.419996, 13.827335], [3.795013, 4.223531, 13.164616], [7.595528, 1.634416, 12.268092], [1.902052, 3.378071, 11.367412], [1.889521, 0.804555, 10.589252], [7.595431, 2.517668, 9.725645], [1.896373, 4.217769, 8.833408], [1.900475, 1.649268, 8.065494], [3.796516, 3.374221, 7.163576], [7.595879, 0.829462, 6.257009], [1.894184, 2.539186, 5.626118], [2.032201, 5.166673, 15.103632], [3.797193, 6.842906, 16.220221], [1.892395, 8.546829, 16.863136], [1.894372, 5.98398, 17.746248], [3.797525, 7.711529, 18.641845], [3.797712, 5.146366, 19.468186], [3.796276, 5.984598, 0.848597], [5.698307, 7.702993, 1.735491], [5.697986, 5.14547, 2.614399], [3.79884, 6.87992, 3.262489], [3.796427, 4.268036, 4.436639], [3.796098, 6.738148, 13.805895], [5.674128, 8.459576, 13.163485], [1.891936, 5.942419, 12.247916], [3.795594, 7.631923, 11.364413], [3.795973, 5.065113, 10.600882], [1.893552, 6.760894, 9.705083], [3.796103, 8.46275, 8.825573], [3.795982, 5.893052, 8.061919], [5.693512, 7.621446, 7.165157], [1.898215, 5.075573, 6.252665], [3.795983, 6.785083, 5.623411], [3.795747, 0.777464, 15.011741], [5.696525, 2.591006, 16.193771], [3.797114, 4.284064, 16.92097], [3.797284, 1.730709, 17.728459], [5.701594, 3.455923, 18.641793], [5.69858, 0.898926, 19.446497], [5.697295, 1.731166, 0.847543], [7.596957, 3.458578, 1.749678], [7.596799, 0.895796, 2.611522], [5.697511, 2.625241, 3.263899], [5.69687, 8.516439, 4.436574], [5.58576, 2.420744, 13.827048], [7.596428, 4.186363, 13.52589], [3.796018, 1.66142, 12.197654], [5.688386, 3.377913, 11.367014], [5.701772, 0.804381, 10.589056], [3.795814, 2.518977, 9.699041], [5.696059, 4.217932, 8.833063], [5.691557, 1.649232, 8.065522], [7.596254, 3.370178, 7.17575], [3.796113, 0.828472, 6.253749], [5.697998, 2.538727, 5.626563], [5.559215, 5.166139, 15.102133], [7.597306, 6.79035, 16.196031], [5.701849, 8.546688, 16.863682], [5.700764, 5.983956, 17.746084], [7.596823, 7.707185, 18.624575], [7.597009, 5.149793, 19.461972], [7.598131, 5.983693, 0.847158], [1.897138, 7.708372, 1.745656], [1.897504, 5.146337, 2.618016], [7.595748, 6.8787, 3.264847], [7.596485, 4.266616, 4.440675], [7.595599, 6.900432, 13.840206], [1.91769, 8.45979, 13.163542], [5.700116, 5.941755, 12.248039], [7.595156, 7.616117, 11.351417], [7.595356, 5.061613, 10.588625], [5.69816, 6.760944, 9.705094], [7.595735, 8.464848, 8.816182], [7.595822, 5.895142, 8.047843], [1.899397, 7.621323, 7.165366], [5.69406, 5.075488, 6.252351], [7.595693, 6.787059, 5.627914]]}, "relaxed_by_dft_angstrom": {"symbols": ["Rh", "Rh", "Rh", "Rh", "Rh", "Rh", "Rh", "Rh", "Rh", "Rh", "Rh", "Rh", "Rh", "Rh", "Rh", "Rh", "Rh", "Rh", "Rh", "Rh", "Rh", "Rh", "Rh", "Rh", "Rh", "Rh", "Rh", "Rh", "Rh", "Rh", "Rh", "Rh", "Rh", "Rh", "Rh", "Rh", "Rh", "Rh", "Rh", "Rh", "Rh", "Rh", "Rh", "Rh", "Rh", "Rh", "Rh", "Rh", "Rh", "Rh", "Rh", "Rh", "Rh", "Rh", "Rh", "Rh", "Tl", "Rh", "Rh", "Rh", "Rh", "Rh", "Rh", "Rh", "Rh", "Rh", "Rh", "Rh", "Rh", "Rh", "Rh", "Rh", "Rh", "Rh", "Rh", "Rh", "Rh", "Rh", "Rh", "Rh", "Rh", "Rh", "Rh", "Rh", "Rh", "Rh", "Rh", "Rh"], "cell": [[7.5994, 0.0, 0.0], [0.0, 8.496387, 0.0], [1.89985, 0.849639, 19.427952]], "positions": [[7.596532, 0.892617, 15.020945], [1.890028, 2.595057, 16.192952], [7.596645, 4.296537, 16.88881], [7.596541, 1.746043, 17.730547], [1.8942, 3.460455, 18.64135], [9.496355, 0.901139, 19.445093], [1.896991, 1.734846, 0.844125], [3.796065, 3.46361, 1.750635], [3.799011, 0.899677, 2.610755], [1.895964, 2.629471, 3.262637], [1.897176, 8.518422, 4.435901], [2.005161, 2.411723, 13.825569], [3.796452, 4.222023, 13.174831], [7.595849, 1.630468, 12.268332], [1.901405, 3.375948, 11.367399], [1.889758, 0.801359, 10.58907], [7.595869, 2.513403, 9.725839], [1.895207, 4.213206, 8.835721], [1.90106, 1.644176, 8.065458], [3.796341, 3.374332, 7.162323], [7.596303, 0.82599, 6.25574], [1.895601, 2.534266, 5.624728], [2.029451, 5.164306, 15.106335], [3.796982, 6.848844, 16.219833], [1.886455, 8.547623, 16.861176], [1.897865, 5.987172, 17.744355], [3.797533, 7.718076, 18.638748], [3.797745, 5.147389, 19.464117], [3.795458, 5.987806, 0.849382], [5.698037, 7.707819, 1.739114], [5.697092, 5.149914, 2.615321], [3.797135, 6.885283, 3.262817], [3.796468, 4.270503, 4.435115], [3.795967, 6.742576, 13.807995], [5.675214, 8.456125, 13.164441], [1.894958, 5.932989, 12.257137], [3.796055, 7.636308, 11.362887], [3.79604, 5.064666, 10.602635], [1.894128, 6.756928, 9.70579], [3.796529, 8.456217, 8.821545], [3.796458, 5.885997, 8.068777], [5.693366, 7.62012, 7.162549], [1.897522, 5.071951, 6.252064], [3.796486, 6.777528, 5.623667], [3.796123, 0.778336, 15.016126], [5.704486, 2.595157, 16.192854], [3.797232, 4.285539, 16.909342], [3.797231, 1.733746, 17.721516], [5.699845, 3.460047, 18.641769], [5.697121, 0.901556, 19.445893], [5.697133, 1.734241, 0.846973], [7.597646, 3.464719, 1.748498], [7.595068, 0.900123, 2.609953], [5.698232, 2.634097, 3.263124], [5.696462, 8.51735, 4.437169], [5.587049, 2.411612, 13.825761], [7.595916, 4.194923, 13.503343], [3.796059, 1.655856, 12.203902], [5.690699, 3.376092, 11.367159], [5.702386, 0.801309, 10.58937], [3.796253, 2.515827, 9.696154], [5.697389, 4.213406, 8.835233], [5.691776, 1.644626, 8.065876], [7.596035, 3.367157, 7.174462], [3.796096, 0.823939, 6.247594], [5.697104, 2.532207, 5.624666], [5.56285, 5.164049, 15.105282], [7.596884, 6.799826, 16.201418], [5.707307, 8.547299, 16.86159], [5.696057, 5.986965, 17.74369], [7.596332, 7.712304, 18.628245], [7.596047, 5.15313, 19.463172], [7.598223, 5.986085, 0.846459], [1.896158, 7.71342, 1.745773], [1.897191, 5.150146, 2.618711], [7.596967, 6.885376, 3.264561], [7.597118, 4.270419, 4.437464], [7.595435, 6.899404, 13.845261], [1.916982, 8.455994, 13.16463], [5.697098, 5.933091, 12.256949], [7.595875, 7.610302, 11.353146], [7.595995, 5.055667, 10.593204], [5.698188, 6.756799, 9.706017], [7.595816, 8.459536, 8.815627], [7.595993, 5.892123, 8.044169], [1.899172, 7.619807, 7.162858], [5.695317, 5.071238, 6.251583], [7.595602, 6.781697, 5.625845]]}}, {"cell": "Σ5(210) tilt boundary with one Tl", "site": "in place of one Rh, 0.3 Å from site 3, 11 neighbours at 2.70–3.07 Å and the next at 3.36", "energy_from_the_grain_eV": -0.728, "k_mesh": [4, 4, 2], "energy_eV": -569575.0575608213, "stress_GPa": [[1.276, -0.0018, 0.0016], [-0.0018, 1.5929, 0.2315], [0.0016, 0.2315, -1.8958]], "total_site_moment_bohr_magnetons": 0.0, "start_made_by": "relaxation in the learned potential PET-OMat", "start_angstrom": {"symbols": ["Rh", "Rh", "Rh", "Rh", "Rh", "Rh", "Rh", "Rh", "Rh", "Rh", "Rh", "Rh", "Rh", "Rh", "Rh", "Rh", "Rh", "Rh", "Rh", "Rh", "Rh", "Rh", "Rh", "Rh", "Rh", "Rh", "Rh", "Rh", "Rh", "Rh", "Rh", "Rh", "Rh", "Rh", "Rh", "Rh", "Rh", "Rh", "Rh", "Rh", "Rh", "Rh", "Rh", "Rh", "Rh", "Rh", "Rh", "Rh", "Rh", "Rh", "Rh", "Rh", "Tl", "Rh", "Rh", "Rh", "Rh", "Rh", "Rh", "Rh", "Rh", "Rh", "Rh", "Rh", "Rh", "Rh", "Rh", "Rh", "Rh", "Rh", "Rh", "Rh", "Rh", "Rh", "Rh", "Rh", "Rh", "Rh", "Rh", "Rh", "Rh", "Rh", "Rh", "Rh", "Rh", "Rh", "Rh", "Rh"], "cell": [[7.5994, 0.0, 0.0], [0.0, 8.496387, 0.0], [1.89985, 0.849639, 19.427952]], "positions": [[7.593897, 0.851767, 14.990703], [1.897212, 2.591981, 16.183761], [7.590035, 4.296673, 16.846119], [7.599458, 1.739975, 17.708404], [1.897447, 3.469683, 18.624475], [9.496797, 0.907196, 19.411468], [1.902484, 1.755567, 0.816236], [3.797854, 3.4814, 1.661203], [3.796555, 0.902274, 2.572794], [2.006607, 2.712634, 3.268801], [2.0283, 8.437824, 4.545152], [1.896405, 2.485092, 13.818981], [3.79547, 4.2145, 13.196875], [7.596227, 1.666042, 12.279025], [1.895449, 3.386213, 11.392453], [1.895465, 0.812606, 10.623026], [7.595639, 2.514259, 9.73942], [1.894519, 4.207878, 8.851281], [1.892333, 1.640458, 8.090018], [3.79644, 3.365982, 7.189392], [7.595775, 0.82242, 6.294966], [1.897307, 2.512734, 5.633383], [1.894886, 5.097396, 14.996361], [3.799538, 6.834167, 16.1749], [1.897319, 8.547449, 16.813885], [1.897365, 5.987296, 17.687077], [3.792801, 7.724865, 18.601815], [3.792832, 5.168786, 19.41447], [3.797191, 6.002072, 0.810627], [5.705874, 7.698548, 1.715854], [5.674917, 5.165144, 2.568112], [3.797079, 6.889623, 3.244783], [3.797023, 4.340021, 4.442037], [3.797215, 6.731474, 13.815882], [5.695313, 8.463916, 13.194544], [1.896476, 5.91187, 12.279793], [3.795374, 7.633507, 11.394551], [3.795341, 5.058806, 10.620037], [1.897112, 6.757959, 9.73989], [3.796294, 8.456933, 8.870569], [3.795971, 5.882153, 8.090698], [5.69921, 7.608888, 7.204801], [1.891607, 5.060405, 6.277564], [3.796409, 6.75757, 5.659386], [3.79726, 0.851794, 14.990886], [5.697048, 2.575521, 16.174879], [3.803782, 4.296487, 16.845935], [3.795031, 1.74024, 17.708557], [5.697353, 3.471663, 18.593356], [5.697269, 0.910112, 19.427855], [5.69142, 1.755446, 0.815682], [7.597358, 3.502967, 1.73179], [7.597769, 0.942929, 2.966974], [5.588412, 2.711932, 3.268391], [5.565487, 8.438272, 4.543362], [5.695678, 2.487663, 13.813567], [7.596415, 4.215323, 13.193064], [3.795805, 1.667575, 12.277041], [5.695655, 3.386905, 11.389753], [5.696156, 0.812943, 10.622283], [3.795643, 2.513015, 9.735431], [5.697799, 4.208129, 8.850366], [5.70032, 1.640457, 8.0898], [7.596363, 3.35608, 7.185988], [3.796485, 0.829689, 6.333893], [5.695025, 2.513168, 5.633288], [5.696468, 5.096402, 14.992597], [7.594416, 6.834449, 16.174263], [5.696871, 8.547349, 16.843716], [5.697263, 5.992983, 17.699066], [7.60157, 7.724503, 18.60202], [7.60203, 5.168744, 19.414143], [7.596919, 6.012085, 0.80148], [1.888035, 7.698372, 1.71581], [1.920771, 5.165049, 2.567883], [7.596551, 6.719316, 3.28081], [7.596005, 4.229886, 4.455028], [7.594486, 6.731854, 13.813907], [1.896878, 8.46312, 13.195487], [5.695823, 5.911575, 12.277985], [7.595408, 7.633572, 11.392196], [7.595846, 5.062106, 10.612024], [5.694359, 6.757934, 9.739975], [7.595937, 8.453608, 8.864616], [7.595895, 5.884991, 8.07537], [1.894543, 7.608815, 7.204842], [5.700867, 5.060652, 6.27756], [7.596127, 6.807747, 5.638496]]}, "relaxed_by_dft_angstrom": {"symbols": ["Rh", "Rh", "Rh", "Rh", "Rh", "Rh", "Rh", "Rh", "Rh", "Rh", "Rh", "Rh", "Rh", "Rh", "Rh", "Rh", "Rh", "Rh", "Rh", "Rh", "Rh", "Rh", "Rh", "Rh", "Rh", "Rh", "Rh", "Rh", "Rh", "Rh", "Rh", "Rh", "Rh", "Rh", "Rh", "Rh", "Rh", "Rh", "Rh", "Rh", "Rh", "Rh", "Rh", "Rh", "Rh", "Rh", "Rh", "Rh", "Rh", "Rh", "Rh", "Rh", "Tl", "Rh", "Rh", "Rh", "Rh", "Rh", "Rh", "Rh", "Rh", "Rh", "Rh", "Rh", "Rh", "Rh", "Rh", "Rh", "Rh", "Rh", "Rh", "Rh", "Rh", "Rh", "Rh", "Rh", "Rh", "Rh", "Rh", "Rh", "Rh", "Rh", "Rh", "Rh", "Rh", "Rh", "Rh", "Rh"], "cell": [[7.5994, 0.0, 0.0], [0.0, 8.496387, 0.0], [1.89985, 0.849639, 19.427952]], "positions": [[7.594808, 0.853039, 14.988516], [1.896694, 2.59555, 16.182727], [7.589644, 4.298016, 16.844802], [7.603126, 1.740497, 17.709409], [1.89703, 3.474561, 18.626494], [9.496608, 0.911365, 19.417152], [1.9045, 1.755511, 0.814301], [3.796794, 3.486456, 1.664965], [3.797167, 0.902796, 2.583067], [2.002666, 2.71868, 3.265442], [2.02136, 8.44353, 4.544931], [1.896174, 2.481035, 13.817301], [3.794682, 4.210157, 13.194794], [7.594976, 1.661994, 12.281721], [1.895718, 3.383867, 11.390498], [1.896691, 0.80948, 10.625945], [7.596264, 2.511925, 9.736763], [1.896622, 4.206399, 8.849736], [1.894854, 1.639316, 8.091397], [3.796388, 3.36638, 7.1792], [7.596019, 0.816307, 6.296797], [1.889884, 2.512083, 5.63118], [1.895668, 5.0967, 14.994917], [3.801617, 6.838773, 16.174223], [1.89674, 8.548063, 16.806512], [1.896957, 5.991506, 17.688163], [3.790922, 7.72926, 18.603072], [3.789933, 5.171255, 19.413905], [3.796418, 5.997207, 0.808582], [5.701463, 7.706462, 1.724553], [5.673986, 5.165078, 2.570484], [3.797095, 6.882569, 3.247849], [3.796808, 4.342988, 4.444812], [3.799542, 6.725293, 13.817613], [5.694712, 8.461043, 13.196419], [1.89626, 5.9084, 12.284116], [3.796113, 7.630572, 11.394795], [3.795458, 5.056635, 10.621486], [1.897399, 6.757448, 9.739621], [3.796734, 8.458284, 8.866208], [3.796727, 5.880135, 8.088907], [5.696961, 7.608227, 7.201745], [1.888008, 5.06187, 6.274603], [3.796557, 6.758784, 5.659994], [3.797615, 0.85479, 14.990204], [5.696826, 2.577199, 16.178592], [3.803345, 4.298084, 16.844349], [3.789918, 1.74131, 17.709593], [5.696702, 3.478288, 18.592991], [5.696501, 0.910438, 19.428703], [5.689146, 1.755623, 0.813995], [7.596522, 3.510584, 1.729804], [7.5965, 0.93423, 2.933966], [5.59112, 2.718419, 3.265375], [5.572059, 8.443939, 4.544682], [5.696468, 2.485683, 13.814775], [7.597774, 4.211043, 13.192811], [3.797424, 1.664597, 12.280843], [5.696891, 3.383848, 11.387556], [5.695958, 0.809782, 10.623477], [3.796283, 2.513664, 9.735625], [5.696443, 4.206655, 8.849187], [5.698352, 1.639369, 8.090382], [7.59624, 3.353835, 7.187176], [3.796642, 0.829095, 6.322182], [5.703086, 2.512169, 5.631106], [5.697187, 5.086865, 14.985362], [7.591724, 6.837212, 16.174455], [5.696446, 8.553216, 16.854859], [5.696451, 5.994354, 17.698073], [7.602359, 7.72924, 18.603167], [7.603227, 5.171271, 19.41396], [7.596798, 6.018648, 0.803386], [1.891936, 7.706704, 1.725887], [1.919534, 5.165557, 2.570941], [7.595555, 6.719403, 3.284467], [7.596922, 4.226621, 4.463907], [7.592643, 6.728499, 13.815801], [1.898105, 8.458843, 13.199306], [5.696302, 5.907686, 12.279637], [7.596231, 7.629753, 11.393003], [7.596843, 5.059797, 10.61457], [5.69545, 6.757011, 9.73975], [7.596346, 8.453319, 8.863373], [7.59615, 5.882335, 8.077939], [1.896507, 7.608749, 7.201768], [5.705354, 5.061871, 6.274049], [7.59679, 6.802332, 5.642233]]}}, {"cell": "clean Σ9(221) tilt boundary", "k_mesh": [4, 4, 2], "energy_eV": -615856.3910071611, "stress_GPa": [[0.2942, -0.0, -0.0], [-0.0, -0.4854, -0.0], [-0.0, -0.0, -0.7075]], "total_site_moment_bohr_magnetons": 0.0, "start_made_by": "relaxation in the learned potential PET-OMat", "start_angstrom": {"symbols": ["Rh", "Rh", "Rh", "Rh", "Rh", "Rh", "Rh", "Rh", "Rh", "Rh", "Rh", "Rh", "Rh", "Rh", "Rh", "Rh", "Rh", "Rh", "Rh", "Rh", "Rh", "Rh", "Rh", "Rh", "Rh", "Rh", "Rh", "Rh", "Rh", "Rh", "Rh", "Rh", "Rh", "Rh", "Rh", "Rh", "Rh", "Rh", "Rh", "Rh", "Rh", "Rh", "Rh", "Rh", "Rh", "Rh", "Rh", "Rh", "Rh", "Rh", "Rh", "Rh", "Rh", "Rh", "Rh", "Rh", "Rh", "Rh", "Rh", "Rh", "Rh", "Rh", "Rh", "Rh", "Rh", "Rh", "Rh", "Rh", "Rh", "Rh", "Rh", "Rh", "Rh", "Rh", "Rh", "Rh", "Rh", "Rh", "Rh", "Rh", "Rh", "Rh", "Rh", "Rh", "Rh", "Rh", "Rh", "Rh", "Rh", "Rh", "Rh", "Rh", "Rh", "Rh", "Rh", "Rh"], "cell": [[8.060381, -0.0, -0.0], [-0.0, 8.060381, -0.0], [0.0, 0.0, 20.782022]], "positions": [[3.3586, 7.579174, 16.051456], [4.701997, 1.852554, 16.621307], [3.3586, 4.03587, 17.299337], [4.701997, 6.291034, 17.965432], [3.3586, 0.482644, 18.555604], [4.701997, 2.700612, 19.188815], [3.3586, 4.92499, 19.835748], [4.701997, 7.198304, 20.455529], [0.671807, 1.362302, 0.320441], [2.015203, 3.58027, 0.953652], [0.671807, 5.832261, 1.543824], [2.015203, 0.027043, 2.209919], [0.671807, 2.21036, 2.887949], [2.015203, 4.54412, 3.4578], [0.671807, 6.694467, 4.010562], [2.015203, 2.664277, 5.107683], [2.015203, 5.428828, 15.498694], [3.3586, 1.398637, 14.401573], [2.015203, 3.548984, 13.848811], [3.3586, 5.882744, 13.27896], [2.015203, 8.066061, 12.600929], [3.3586, 2.260843, 11.934835], [2.015203, 4.512834, 11.344663], [3.3586, 6.730802, 10.711452], [2.015203, 0.8948, 10.064519], [3.3586, 3.168114, 9.444737], [2.015203, 5.392493, 8.797804], [3.3586, 7.61046, 8.164593], [2.015203, 1.80207, 7.574421], [3.3586, 4.057234, 6.908327], [2.015203, 6.240551, 6.230296], [3.3586, 0.51393, 5.660445], [6.045394, 7.579174, 16.051456], [7.388791, 1.852554, 16.621307], [6.045394, 4.03587, 17.299337], [7.388791, 6.291034, 17.965432], [6.045394, 0.482644, 18.555604], [7.388791, 2.700612, 19.188815], [6.045394, 4.92499, 19.835748], [7.388791, 7.198304, 20.455529], [3.3586, 1.362302, 0.320441], [4.701997, 3.58027, 0.953652], [3.3586, 5.832261, 1.543824], [4.701997, 0.027043, 2.209919], [3.3586, 2.21036, 2.887949], [4.701997, 4.54412, 3.4578], [3.3586, 6.694467, 4.010562], [4.701997, 2.664277, 5.107683], [4.701997, 5.428828, 15.498694], [6.045394, 1.398637, 14.401573], [4.701997, 3.548984, 13.848811], [6.045394, 5.882744, 13.27896], [4.701997, 8.066061, 12.600929], [6.045394, 2.260843, 11.934835], [4.701997, 4.512834, 11.344663], [6.045394, 6.730802, 10.711452], [4.701997, 0.8948, 10.064519], [6.045394, 3.168114, 9.444737], [4.701997, 5.392493, 8.797804], [6.045394, 7.61046, 8.164593], [4.701997, 1.80207, 7.574421], [6.045394, 4.057234, 6.908327], [4.701997, 6.240551, 6.230296], [6.045394, 0.51393, 5.660445], [0.671807, 7.579174, 16.051456], [2.015203, 1.852554, 16.621307], [0.671807, 4.03587, 17.299337], [2.015203, 6.291034, 17.965432], [0.671807, 0.482644, 18.555604], [2.015203, 2.700612, 19.188815], [0.671807, 4.92499, 19.835748], [2.015203, 7.198304, 20.455529], [6.045394, 1.362302, 0.320441], [7.388791, 3.58027, 0.953652], [6.045394, 5.832261, 1.543824], [7.388791, 0.027043, 2.209919], [6.045394, 2.21036, 2.887949], [7.388791, 4.54412, 3.4578], [6.045394, 6.694467, 4.010562], [7.388791, 2.664277, 5.107683], [7.388791, 5.428828, 15.498694], [0.671807, 1.398637, 14.401573], [7.388791, 3.548984, 13.848811], [0.671807, 5.882744, 13.27896], [7.388791, 8.066061, 12.600929], [0.671807, 2.260843, 11.934835], [7.388791, 4.512834, 11.344663], [0.671807, 6.730802, 10.711452], [7.388791, 0.8948, 10.064519], [0.671807, 3.168114, 9.444737], [7.388791, 5.392493, 8.797804], [0.671807, 7.61046, 8.164593], [7.388791, 1.80207, 7.574421], [0.671807, 4.057234, 6.908327], [7.388791, 6.240551, 6.230296], [0.671807, 0.51393, 5.660445]]}, "relaxed_by_dft_angstrom": {"symbols": ["Rh", "Rh", "Rh", "Rh", "Rh", "Rh", "Rh", "Rh", "Rh", "Rh", "Rh", "Rh", "Rh", "Rh", "Rh", "Rh", "Rh", "Rh", "Rh", "Rh", "Rh", "Rh", "Rh", "Rh", "Rh", "Rh", "Rh", "Rh", "Rh", "Rh", "Rh", "Rh", "Rh", "Rh", "Rh", "Rh", "Rh", "Rh", "Rh", "Rh", "Rh", "Rh", "Rh", "Rh", "Rh", "Rh", "Rh", "Rh", "Rh", "Rh", "Rh", "Rh", "Rh", "Rh", "Rh", "Rh", "Rh", "Rh", "Rh", "Rh", "Rh", "Rh", "Rh", "Rh", "Rh", "Rh", "Rh", "Rh", "Rh", "Rh", "Rh", "Rh", "Rh", "Rh", "Rh", "Rh", "Rh", "Rh", "Rh", "Rh", "Rh", "Rh", "Rh", "Rh", "Rh", "Rh", "Rh", "Rh", "Rh", "Rh", "Rh", "Rh", "Rh", "Rh", "Rh", "Rh"], "cell": [[8.060381, 0.0, 0.0], [0.0, 8.060381, 0.0], [0.0, 0.0, 20.782022]], "positions": [[3.3586, 7.581341, 16.048625], [4.701997, 1.863163, 16.630248], [3.3586, 4.046292, 17.308897], [4.701997, 6.29341, 17.966564], [3.3586, 0.483321, 18.555436], [4.701997, 2.701338, 19.191984], [3.3586, 4.923671, 19.841101], [4.701997, 7.199623, 20.450177], [0.671807, 1.361575, 0.317271], [2.015203, 3.579593, 0.95382], [0.671807, 5.829884, 1.542692], [2.015203, 0.016621, 2.200359], [0.671807, 2.199751, 2.879008], [2.015203, 4.541954, 3.460631], [0.671807, 6.699629, 4.013869], [2.015203, 2.669439, 5.104376], [2.015203, 5.423666, 15.495387], [3.3586, 1.393475, 14.40488], [2.015203, 3.551151, 13.851642], [3.3586, 5.893353, 13.270019], [2.015203, 8.076483, 12.59137], [3.3586, 2.26322, 11.933703], [2.015203, 4.513511, 11.344831], [3.3586, 6.731529, 10.708282], [2.015203, 0.893481, 10.059166], [3.3586, 3.169433, 9.45009], [2.015203, 5.391766, 8.800973], [3.3586, 7.609784, 8.164425], [2.015203, 1.799694, 7.575553], [3.3586, 4.046812, 6.917886], [2.015203, 6.229941, 6.239237], [3.3586, 0.511763, 5.657614], [6.045394, 7.581341, 16.048625], [7.388791, 1.863163, 16.630248], [6.045394, 4.046292, 17.308897], [7.388791, 6.29341, 17.966564], [6.045394, 0.483321, 18.555436], [7.388791, 2.701338, 19.191984], [6.045394, 4.923671, 19.841101], [7.388791, 7.199623, 20.450177], [3.3586, 1.361575, 0.317271], [4.701997, 3.579593, 0.95382], [3.3586, 5.829884, 1.542692], [4.701997, 0.016621, 2.200359], [3.3586, 2.199751, 2.879008], [4.701997, 4.541954, 3.460631], [3.3586, 6.699629, 4.013869], [4.701997, 2.669439, 5.104376], [4.701997, 5.423666, 15.495387], [6.045394, 1.393475, 14.40488], [4.701997, 3.551151, 13.851642], [6.045394, 5.893353, 13.270019], [4.701997, 8.076483, 12.59137], [6.045394, 2.26322, 11.933703], [4.701997, 4.513511, 11.344831], [6.045394, 6.731529, 10.708282], [4.701997, 0.893481, 10.059166], [6.045394, 3.169433, 9.45009], [4.701997, 5.391766, 8.800973], [6.045394, 7.609784, 8.164425], [4.701997, 1.799694, 7.575553], [6.045394, 4.046812, 6.917886], [4.701997, 6.229941, 6.239237], [6.045394, 0.511763, 5.657614], [0.671807, 7.581341, 16.048625], [2.015203, 1.863163, 16.630248], [0.671807, 4.046292, 17.308897], [2.015203, 6.29341, 17.966564], [0.671807, 0.483321, 18.555436], [2.015203, 2.701338, 19.191984], [0.671807, 4.923671, 19.841101], [2.015203, 7.199623, 20.450177], [6.045394, 1.361575, 0.317271], [7.388791, 3.579593, 0.95382], [6.045394, 5.829884, 1.542692], [7.388791, 0.016621, 2.200359], [6.045394, 2.199751, 2.879008], [7.388791, 4.541954, 3.460631], [6.045394, 6.699629, 4.013869], [7.388791, 2.669439, 5.104376], [7.388791, 5.423666, 15.495387], [0.671807, 1.393475, 14.40488], [7.388791, 3.551151, 13.851642], [0.671807, 5.893353, 13.270019], [7.388791, 8.076483, 12.59137], [0.671807, 2.26322, 11.933703], [7.388791, 4.513511, 11.344831], [0.671807, 6.731529, 10.708282], [7.388791, 0.893481, 10.059166], [0.671807, 3.169433, 9.45009], [7.388791, 5.391766, 8.800973], [0.671807, 7.609784, 8.164425], [7.388791, 1.799694, 7.575553], [0.671807, 4.046812, 6.917886], [7.388791, 6.229941, 6.239237], [0.671807, 0.511763, 5.657614]]}}, {"cell": "Σ9(221) tilt boundary with one Tl", "site": "in place of one Rh, 0.2 Å from site 3, with like sites only 2.69 Å apart, 12 neighbours at 2.70–3.16 Å and the next at 3.56", "energy_from_the_grain_eV": -0.428, "k_mesh": [4, 4, 2], "energy_eV": -620899.1639062556, "stress_GPa": [[-1.0973, -0.0, -0.0], [-0.0, -1.6357, -0.5093], [-0.0, -0.5093, -2.4552]], "total_site_moment_bohr_magnetons": 0.0, "start_made_by": "relaxation in the learned potential PET-OMat", "start_angstrom": {"symbols": ["Rh", "Tl", "Rh", "Rh", "Rh", "Rh", "Rh", "Rh", "Rh", "Rh", "Rh", "Rh", "Rh", "Rh", "Rh", "Rh", "Rh", "Rh", "Rh", "Rh", "Rh", "Rh", "Rh", "Rh", "Rh", "Rh", "Rh", "Rh", "Rh", "Rh", "Rh", "Rh", "Rh", "Rh", "Rh", "Rh", "Rh", "Rh", "Rh", "Rh", "Rh", "Rh", "Rh", "Rh", "Rh", "Rh", "Rh", "Rh", "Rh", "Rh", "Rh", "Rh", "Rh", "Rh", "Rh", "Rh", "Rh", "Rh", "Rh", "Rh", "Rh", "Rh", "Rh", "Rh", "Rh", "Rh", "Rh", "Rh", "Rh", "Rh", "Rh", "Rh", "Rh", "Rh", "Rh", "Rh", "Rh", "Rh", "Rh", "Rh", "Rh", "Rh", "Rh", "Rh", "Rh", "Rh", "Rh", "Rh", "Rh", "Rh", "Rh", "Rh", "Rh", "Rh", "Rh", "Rh"], "cell": [[8.060381, 0.0, 0.0], [0.0, 8.060381, 0.0], [0.0, 0.0, 20.782022]], "positions": [[3.351049, 7.539032, 16.033432], [4.702941, 2.014413, 16.561203], [3.304184, 4.160598, 17.400803], [4.702941, 6.341182, 17.986401], [3.346007, 0.511769, 18.591785], [4.702941, 2.761012, 19.283175], [3.358623, 4.978475, 19.884648], [4.702941, 7.241454, 20.473115], [0.672751, 1.399675, 0.337582], [2.015826, 3.619034, 0.976001], [0.672751, 5.866745, 1.558118], [2.015835, 0.050236, 2.22583], [0.672751, 2.236754, 2.878689], [2.01535, 4.566585, 3.496035], [0.672751, 6.722778, 4.021059], [2.01429, 2.648162, 5.10252], [2.006948, 5.421375, 15.494407], [3.320307, 1.303727, 14.338282], [2.018752, 3.518205, 13.869105], [3.361006, 5.858629, 13.265102], [2.006804, 8.030562, 12.548346], [3.359448, 2.239302, 11.90813], [2.017544, 4.485792, 11.341221], [3.360436, 6.698562, 10.686655], [2.013881, 0.87, 10.043542], [3.357644, 3.149174, 9.437292], [2.015338, 5.365203, 8.787937], [3.359015, 7.585769, 8.158592], [2.01542, 1.783162, 7.574773], [3.360161, 4.025387, 6.908624], [2.015782, 6.20357, 6.229971], [3.359029, 0.501862, 5.676784], [6.054833, 7.539032, 16.033432], [7.437937, 1.905539, 16.615653], [6.101698, 4.160598, 17.400803], [7.400999, 6.35618, 17.994475], [6.059875, 0.511769, 18.591785], [7.38599, 2.73744, 19.216636], [6.047259, 4.978475, 19.884648], [7.396432, 7.23357, 20.487927], [3.357208, 1.397158, 0.341206], [4.702941, 3.624497, 0.994013], [3.359163, 5.86572, 1.575056], [4.702941, 0.049776, 2.219332], [3.35801, 2.234621, 2.883846], [4.702941, 4.56428, 3.491203], [3.360331, 6.726417, 4.025367], [4.702941, 2.648766, 5.103982], [4.702941, 5.379878, 15.504096], [6.085576, 1.303727, 14.338282], [4.702941, 3.522506, 13.803556], [6.044876, 5.858629, 13.265102], [4.702941, 8.044097, 12.563944], [6.046434, 2.239302, 11.90813], [4.702941, 4.488876, 11.32166], [6.045447, 6.698562, 10.686655], [4.702941, 0.867474, 10.04637], [6.048238, 3.149174, 9.437292], [4.702941, 5.366948, 8.78884], [6.046867, 7.585769, 8.158592], [4.702941, 1.781972, 7.574695], [6.045721, 4.025387, 6.908624], [4.702941, 6.205821, 6.231288], [6.046853, 0.501862, 5.676784], [0.672751, 7.60267, 16.071457], [1.967946, 1.905539, 16.615653], [0.672751, 4.082891, 17.333018], [2.004883, 6.35618, 17.994475], [0.672751, 0.521599, 18.573063], [2.019893, 2.73744, 19.216636], [0.672751, 4.958921, 19.863835], [2.00945, 7.23357, 20.487927], [6.048675, 1.397158, 0.341206], [7.390056, 3.619034, 0.976001], [6.046719, 5.86572, 1.575056], [7.390047, 0.050236, 2.22583], [6.047872, 2.234621, 2.883846], [7.390533, 4.566585, 3.496035], [6.045551, 6.726417, 4.025367], [7.391592, 2.648162, 5.10252], [7.398934, 5.421375, 15.494407], [0.672751, 1.349378, 14.379329], [7.38713, 3.518205, 13.869105], [0.672751, 5.857213, 13.25218], [7.399079, 8.030562, 12.548346], [0.672751, 2.24087, 11.923912], [7.388338, 4.485792, 11.341221], [0.672751, 6.700917, 10.690975], [7.392001, 0.87, 10.043542], [0.672751, 3.149831, 9.446049], [7.390544, 5.365203, 8.787937], [0.672751, 7.582916, 8.15531], [7.390462, 1.783162, 7.574773], [0.672751, 4.025588, 6.91339], [7.3901, 6.20357, 6.229971], [0.672751, 0.499737, 5.674305]]}, "relaxed_by_dft_angstrom": {"symbols": ["Rh", "Tl", "Rh", "Rh", "Rh", "Rh", "Rh", "Rh", "Rh", "Rh", "Rh", "Rh", "Rh", "Rh", "Rh", "Rh", "Rh", "Rh", "Rh", "Rh", "Rh", "Rh", "Rh", "Rh", "Rh", "Rh", "Rh", "Rh", "Rh", "Rh", "Rh", "Rh", "Rh", "Rh", "Rh", "Rh", "Rh", "Rh", "Rh", "Rh", "Rh", "Rh", "Rh", "Rh", "Rh", "Rh", "Rh", "Rh", "Rh", "Rh", "Rh", "Rh", "Rh", "Rh", "Rh", "Rh", "Rh", "Rh", "Rh", "Rh", "Rh", "Rh", "Rh", "Rh", "Rh", "Rh", "Rh", "Rh", "Rh", "Rh", "Rh", "Rh", "Rh", "Rh", "Rh", "Rh", "Rh", "Rh", "Rh", "Rh", "Rh", "Rh", "Rh", "Rh", "Rh", "Rh", "Rh", "Rh", "Rh", "Rh", "Rh", "Rh", "Rh", "Rh", "Rh", "Rh"], "cell": [[8.060381, 0.0, 0.0], [0.0, 8.060381, 0.0], [0.0, 0.0, 20.782022]], "positions": [[3.345725, 7.546602, 16.037285], [4.702941, 1.999468, 16.563904], [3.306203, 4.154177, 17.390248], [4.702941, 6.347022, 17.985543], [3.343976, 0.514136, 18.590916], [4.702941, 2.7612, 19.281654], [3.361583, 4.976356, 19.879695], [4.702941, 7.238339, 20.473455], [0.672751, 1.403162, 0.340425], [2.01638, 3.619729, 0.976622], [0.672751, 5.866178, 1.560966], [2.015314, 0.05281, 2.229098], [0.672751, 2.237913, 2.882462], [2.017936, 4.564746, 3.49019], [0.672751, 6.715042, 4.022867], [2.014058, 2.653643, 5.104196], [2.009665, 5.423065, 15.491213], [3.324224, 1.314323, 14.340512], [2.013396, 3.514422, 13.867096], [3.364095, 5.853425, 13.261839], [2.005892, 8.026046, 12.555555], [3.357083, 2.238061, 11.914653], [2.016131, 4.481163, 11.339257], [3.359412, 6.697621, 10.689788], [2.01453, 0.86801, 10.045316], [3.35813, 3.147298, 9.435999], [2.015591, 5.366178, 8.789333], [3.35937, 7.588298, 8.15967], [2.01494, 1.781849, 7.574097], [3.361312, 4.028193, 6.907702], [2.016458, 6.207241, 6.232492], [3.359201, 0.506251, 5.670924], [6.060157, 7.546602, 16.037285], [7.43285, 1.911523, 16.610241], [6.099679, 4.154177, 17.390248], [7.402254, 6.355268, 17.994881], [6.061907, 0.514136, 18.590916], [7.386146, 2.73655, 19.214151], [6.044299, 4.976356, 19.879695], [7.39504, 7.230907, 20.48862], [3.357292, 1.396457, 0.343258], [4.702941, 3.623504, 0.99953], [3.356816, 5.8681, 1.573895], [4.702941, 0.050529, 2.217183], [3.35757, 2.233742, 2.886108], [4.702941, 4.563151, 3.486985], [3.361451, 6.723743, 4.025315], [4.702941, 2.65312, 5.103812], [4.702941, 5.393911, 15.503913], [6.081659, 1.314323, 14.340512], [4.702941, 3.528183, 13.799852], [6.041787, 5.853425, 13.261839], [4.702941, 8.038701, 12.571235], [6.048799, 2.238061, 11.914653], [4.702941, 4.487346, 11.317951], [6.046471, 6.697621, 10.689788], [4.702941, 0.869135, 10.051787], [6.047753, 3.147298, 9.435999], [4.702941, 5.36781, 8.789947], [6.046512, 7.588298, 8.15967], [4.702941, 1.780363, 7.57544], [6.04457, 4.028193, 6.907702], [4.702941, 6.208834, 6.231831], [6.046681, 0.506251, 5.670924], [0.672751, 7.597066, 16.073513], [1.973032, 1.911523, 16.610241], [0.672751, 4.085179, 17.330531], [2.003628, 6.355268, 17.994881], [0.672751, 0.520021, 18.579925], [2.019737, 2.73655, 19.214151], [0.672751, 4.956119, 19.86174], [2.010842, 7.230907, 20.48862], [6.04859, 1.396457, 0.343258], [7.389503, 3.619729, 0.976622], [6.049067, 5.8681, 1.573895], [7.390568, 0.05281, 2.229098], [6.048312, 2.233742, 2.886108], [7.387946, 4.564746, 3.49019], [6.044432, 6.723743, 4.025315], [7.391824, 2.653643, 5.104196], [7.396217, 5.423065, 15.491213], [0.672751, 1.344806, 14.380903], [7.392486, 3.514422, 13.867096], [0.672751, 5.848406, 13.24958], [7.399991, 8.026046, 12.555555], [0.672751, 2.236236, 11.92315], [7.389751, 4.481163, 11.339257], [0.672751, 6.699896, 10.696094], [7.391352, 0.86801, 10.045316], [0.672751, 3.148082, 9.443242], [7.390291, 5.366178, 8.789333], [0.672751, 7.584085, 8.156189], [7.390942, 1.781849, 7.574097], [0.672751, 4.028375, 6.914433], [7.389424, 6.207241, 6.232492], [0.672751, 0.502024, 5.668744]]}}, {"cell": "Σ9(221) tilt boundary with one Tl", "site": "in place of one Rh, 0.2 Å from site 2, with like sites only 2.69 Å apart, 11 neighbours at 2.58–3.09 Å and the next at 3.59", "energy_from_the_grain_eV": -0.383, "k_mesh": [4, 4, 2], "energy_eV": -620899.1228652833, "stress_GPa": [[-0.7806, -0.0, -0.0], [-0.0, -2.0588, 0.3991], [-0.0, 0.3991, -2.335]], "total_site_moment_bohr_magnetons": 0.0, "start_made_by": "relaxation in the learned potential PET-OMat", "start_angstrom": {"symbols": ["Rh", "Rh", "Rh", "Rh", "Rh", "Rh", "Rh", "Rh", "Rh", "Rh", "Rh", "Rh", "Rh", "Rh", "Rh", "Rh", "Rh", "Rh", "Rh", "Rh", "Rh", "Rh", "Rh", "Rh", "Rh", "Rh", "Rh", "Rh", "Rh", "Rh", "Rh", "Rh", "Rh", "Rh", "Rh", "Rh", "Rh", "Rh", "Rh", "Rh", "Rh", "Rh", "Rh", "Rh", "Rh", "Rh", "Rh", "Rh", "Rh", "Rh", "Rh", "Rh", "Rh", "Rh", "Rh", "Rh", "Rh", "Rh", "Rh", "Rh", "Rh", "Rh", "Rh", "Rh", "Tl", "Rh", "Rh", "Rh", "Rh", "Rh", "Rh", "Rh", "Rh", "Rh", "Rh", "Rh", "Rh", "Rh", "Rh", "Rh", "Rh", "Rh", "Rh", "Rh", "Rh", "Rh", "Rh", "Rh", "Rh", "Rh", "Rh", "Rh", "Rh", "Rh", "Rh", "Rh"], "cell": [[8.060381, 0.0, 0.0], [0.0, 8.060381, 0.0], [0.0, 0.0, 20.782022]], "positions": [[3.402598, 7.539619, 16.02369], [4.702941, 1.796576, 16.671327], [3.368344, 4.000441, 17.364885], [4.702941, 6.24165, 17.988907], [3.354405, 0.435425, 18.569104], [4.702941, 2.645861, 19.230461], [3.363922, 4.885147, 19.881833], [4.702941, 7.168452, 20.468169], [0.672751, 1.33685, 0.359205], [2.016217, 3.550963, 0.983842], [0.672751, 5.805529, 1.559843], [2.017806, -0.01142, 2.221712], [0.672751, 2.169114, 2.901192], [2.016248, 4.53173, 3.467287], [0.672751, 6.680697, 4.029969], [2.016204, 2.690243, 5.114825], [2.053012, 5.250894, 15.523151], [3.355091, 1.467096, 14.420379], [2.042349, 3.622085, 13.721095], [3.359102, 5.97116, 13.318211], [2.009855, 8.138707, 12.60188], [3.367289, 2.294166, 11.902033], [2.022743, 4.573068, 11.303224], [3.356789, 6.78746, 10.715497], [2.015734, 0.931009, 10.04581], [3.362616, 3.21091, 9.436017], [2.017978, 5.436789, 8.792196], [3.359561, 7.647472, 8.157952], [2.0167, 1.831746, 7.569624], [3.360877, 4.08199, 6.915259], [2.016358, 6.266075, 6.248787], [3.359893, 0.532512, 5.642054], [6.003284, 7.539619, 16.02369], [7.362991, 1.852053, 16.673244], [6.037539, 4.000441, 17.364885], [7.377116, 6.241964, 18.014509], [6.051477, 0.435425, 18.569104], [7.388735, 2.657995, 19.232339], [6.04196, 4.885147, 19.881833], [7.391459, 7.1733, 20.474371], [3.357825, 1.32748, 0.347807], [4.702941, 3.55413, 0.968105], [3.359242, 5.807969, 1.56374], [4.702941, -0.008903, 2.21888], [3.361831, 2.167438, 2.90824], [4.702941, 4.527195, 3.462972], [3.361336, 6.679375, 4.031695], [4.702941, 2.690939, 5.116226], [4.702941, 5.349315, 15.530459], [6.050791, 1.467096, 14.420379], [4.702941, 3.598195, 13.79253], [6.04678, 5.97116, 13.318211], [4.702941, 8.132827, 12.597778], [6.038593, 2.294166, 11.902033], [4.702941, 4.574513, 11.336843], [6.049093, 6.78746, 10.715497], [4.702941, 0.927874, 10.045326], [6.043267, 3.21091, 9.436017], [4.702941, 5.438056, 8.805372], [6.046321, 7.647472, 8.157952], [4.702941, 1.829674, 7.568841], [6.045005, 4.08199, 6.915259], [4.702941, 6.265193, 6.254501], [6.045989, 0.532512, 5.642054], [0.672751, 7.529204, 15.808179], [2.042892, 1.852053, 16.673244], [0.672751, 4.012769, 17.357425], [2.028766, 6.241964, 18.014509], [0.672751, 0.445404, 18.590888], [2.017148, 2.657995, 19.232339], [0.672751, 4.891624, 19.864263], [2.014423, 7.1733, 20.474371], [6.048057, 1.32748, 0.347807], [7.389666, 3.550963, 0.983842], [6.04664, 5.807969, 1.56374], [7.388076, -0.01142, 2.221712], [6.044051, 2.167438, 2.90824], [7.389635, 4.53173, 3.467287], [6.044546, 6.679375, 4.031695], [7.389679, 2.690243, 5.114825], [7.35287, 5.250894, 15.523151], [0.672751, 1.610299, 14.396675], [7.363533, 3.622085, 13.721095], [0.672751, 5.909589, 13.240234], [7.396027, 8.138707, 12.60188], [0.672751, 2.310007, 11.886164], [7.383139, 4.573068, 11.303224], [0.672751, 6.787708, 10.704048], [7.390148, 0.931009, 10.04581], [0.672751, 3.212868, 9.424976], [7.387904, 5.436789, 8.792196], [0.672751, 7.648072, 8.156643], [7.389182, 1.831746, 7.569624], [0.672751, 4.082968, 6.909108], [7.389524, 6.266075, 6.248787], [0.672751, 0.533113, 5.641024]]}, "relaxed_by_dft_angstrom": {"symbols": ["Rh", "Rh", "Rh", "Rh", "Rh", "Rh", "Rh", "Rh", "Rh", "Rh", "Rh", "Rh", "Rh", "Rh", "Rh", "Rh", "Rh", "Rh", "Rh", "Rh", "Rh", "Rh", "Rh", "Rh", "Rh", "Rh", "Rh", "Rh", "Rh", "Rh", "Rh", "Rh", "Rh", "Rh", "Rh", "Rh", "Rh", "Rh", "Rh", "Rh", "Rh", "Rh", "Rh", "Rh", "Rh", "Rh", "Rh", "Rh", "Rh", "Rh", "Rh", "Rh", "Rh", "Rh", "Rh", "Rh", "Rh", "Rh", "Rh", "Rh", "Rh", "Rh", "Rh", "Rh", "Tl", "Rh", "Rh", "Rh", "Rh", "Rh", "Rh", "Rh", "Rh", "Rh", "Rh", "Rh", "Rh", "Rh", "Rh", "Rh", "Rh", "Rh", "Rh", "Rh", "Rh", "Rh", "Rh", "Rh", "Rh", "Rh", "Rh", "Rh", "Rh", "Rh", "Rh", "Rh"], "cell": [[8.060381, 0.0, 0.0], [0.0, 8.060381, 0.0], [0.0, 0.0, 20.782022]], "positions": [[3.405789, 7.55746, 16.048765], [4.702941, 1.81903, 16.655423], [3.367014, 4.008055, 17.35775], [4.702941, 6.242194, 17.98898], [3.352606, 0.443378, 18.567362], [4.702941, 2.649126, 19.225873], [3.366313, 4.884888, 19.880566], [4.702941, 7.172771, 20.466886], [0.672751, 1.343217, 0.357244], [2.016063, 3.552853, 0.98476], [0.672751, 5.808358, 1.556929], [2.018553, -0.008256, 2.221489], [0.672751, 2.170102, 2.901565], [2.015305, 4.534668, 3.466981], [0.672751, 6.683115, 4.028298], [2.017389, 2.691327, 5.113983], [2.059746, 5.276494, 15.518323], [3.365245, 1.44811, 14.407911], [2.043945, 3.604876, 13.74954], [3.356048, 5.952093, 13.297781], [2.01358, 8.124687, 12.597885], [3.367637, 2.296492, 11.901472], [2.0231, 4.561233, 11.306961], [3.357703, 6.77976, 10.708249], [2.01432, 0.93147, 10.048175], [3.363898, 3.207233, 9.436097], [2.016573, 5.434796, 8.793228], [3.359847, 7.646771, 8.156579], [2.016359, 1.832551, 7.568585], [3.359676, 4.085136, 6.915598], [2.015376, 6.268181, 6.247888], [3.360841, 0.533725, 5.642132], [6.000094, 7.55746, 16.048765], [7.366977, 1.863444, 16.653137], [6.038868, 4.008055, 17.35775], [7.375444, 6.238068, 18.023342], [6.053276, 0.443378, 18.567362], [7.387487, 2.66488, 19.226218], [6.039569, 4.884888, 19.880566], [7.391271, 7.175599, 20.475887], [3.357098, 1.331151, 0.343218], [4.702941, 3.551884, 0.973711], [3.36089, 5.809121, 1.563287], [4.702941, -0.006019, 2.217016], [3.361998, 2.167326, 2.910449], [4.702941, 4.528518, 3.467653], [3.360838, 6.681882, 4.030219], [4.702941, 2.692984, 5.119341], [4.702941, 5.374785, 15.519625], [6.040637, 1.44811, 14.407911], [4.702941, 3.586265, 13.815276], [6.049834, 5.952093, 13.297781], [4.702941, 8.119943, 12.593767], [6.038246, 2.296492, 11.901472], [4.702941, 4.565052, 11.33942], [6.048179, 6.77976, 10.708249], [4.702941, 0.92541, 10.048865], [6.041985, 3.207233, 9.436097], [4.702941, 5.434634, 8.802117], [6.046035, 7.646771, 8.156579], [4.702941, 1.830474, 7.569869], [6.046207, 4.085136, 6.915598], [4.702941, 6.26606, 6.25035], [6.045041, 0.533725, 5.642132], [0.672751, 7.529946, 15.871981], [2.038905, 1.863444, 16.653137], [0.672751, 4.016702, 17.342762], [2.030438, 6.238068, 18.023342], [0.672751, 0.455976, 18.593409], [2.018395, 2.66488, 19.226218], [0.672751, 4.890133, 19.866895], [2.014612, 7.175599, 20.475887], [6.048785, 1.331151, 0.343218], [7.389819, 3.552853, 0.98476], [6.044993, 5.809121, 1.563287], [7.387329, -0.008256, 2.221489], [6.043885, 2.167326, 2.910449], [7.390577, 4.534668, 3.466981], [6.045044, 6.681882, 4.030219], [7.388494, 2.691327, 5.113983], [7.346136, 5.276494, 15.518323], [0.672751, 1.569044, 14.37623], [7.361937, 3.604876, 13.74954], [0.672751, 5.89861, 13.248432], [7.392302, 8.124687, 12.597885], [0.672751, 2.310325, 11.891112], [7.382782, 4.561233, 11.306961], [0.672751, 6.778817, 10.707239], [7.391563, 0.93147, 10.048175], [0.672751, 3.209766, 9.425889], [7.389309, 5.434796, 8.793228], [0.672751, 7.647351, 8.159219], [7.389523, 1.832551, 7.568585], [0.672751, 4.086081, 6.906798], [7.390506, 6.268181, 6.247888], [0.672751, 0.533521, 5.643307]]}}, {"cell": "Σ9(221) tilt boundary with one Tl", "site": "in place of one Rh, 0.2 Å from site 4, with like sites only 2.69 Å apart, 11 neighbours at 2.69–2.88 Å and the next at 3.62", "energy_from_the_grain_eV": -0.273, "k_mesh": [4, 4, 2], "energy_eV": -620899.0224801527, "stress_GPa": [[-1.2897, -0.0, -0.0], [-0.0, -2.2579, -0.0665], [-0.0, -0.0665, -2.0411]], "total_site_moment_bohr_magnetons": 0.0, "start_made_by": "relaxation in the learned potential PET-OMat", "start_angstrom": {"symbols": ["Rh", "Rh", "Rh", "Rh", "Rh", "Rh", "Rh", "Rh", "Rh", "Rh", "Rh", "Rh", "Rh", "Rh", "Rh", "Rh", "Rh", "Rh", "Rh", "Rh", "Rh", "Rh", "Rh", "Rh", "Rh", "Rh", "Rh", "Rh", "Rh", "Rh", "Rh", "Rh", "Rh", "Rh", "Rh", "Rh", "Rh", "Rh", "Rh", "Rh", "Rh", "Rh", "Rh", "Rh", "Rh", "Rh", "Rh", "Rh", "Rh", "Rh", "Rh", "Rh", "Rh", "Rh", "Rh", "Rh", "Rh", "Rh", "Rh", "Rh", "Rh", "Rh", "Rh", "Rh", "Rh", "Rh", "Tl", "Rh", "Rh", "Rh", "Rh", "Rh", "Rh", "Rh", "Rh", "Rh", "Rh", "Rh", "Rh", "Rh", "Rh", "Rh", "Rh", "Rh", "Rh", "Rh", "Rh", "Rh", "Rh", "Rh", "Rh", "Rh", "Rh", "Rh", "Rh", "Rh"], "cell": [[8.060381, 0.0, 0.0], [0.0, 8.060381, 0.0], [0.0, 0.0, 20.782022]], "positions": [[3.383224, 7.614155, 16.089364], [4.702941, 1.892413, 16.627527], [3.411747, 4.075408, 17.307546], [4.702941, 6.302696, 17.992507], [3.370814, 0.497933, 18.59862], [4.702941, 2.708589, 19.1989], [3.352543, 4.936916, 19.854186], [4.702941, 7.200862, 20.48041], [0.672751, 1.375037, 0.340956], [2.01609, 3.59412, 0.9748], [0.672751, 5.845678, 1.58107], [2.017019, 0.030365, 2.226854], [0.672751, 2.213942, 2.891436], [2.018036, 4.549147, 3.489768], [0.672751, 6.704017, 4.024399], [2.015827, 2.661213, 5.112424], [2.051341, 5.546767, 15.406024], [3.362872, 1.388519, 14.400309], [2.01724, 3.552038, 13.844245], [3.370991, 5.867508, 13.210338], [2.015936, 8.071555, 12.59016], [3.35911, 2.256728, 11.931849], [2.014778, 4.496687, 11.323441], [3.358753, 6.727991, 10.69794], [2.015832, 0.888369, 10.058533], [3.360139, 3.158665, 9.442319], [2.016245, 5.385236, 8.795603], [3.359609, 7.60393, 8.162536], [2.015937, 1.789835, 7.575849], [3.359266, 4.040342, 6.918482], [2.016174, 6.223567, 6.24162], [3.359952, 0.509371, 5.66057], [6.022658, 7.614155, 16.089364], [7.346594, 1.770453, 16.66036], [5.994136, 4.075408, 17.307546], [7.368386, 6.342047, 17.99382], [6.035068, 0.497933, 18.59862], [7.368399, 2.707637, 19.244887], [6.053339, 4.936916, 19.854186], [7.389844, 7.211329, 20.481035], [3.362862, 1.374565, 0.347006], [4.702941, 3.593813, 0.969935], [3.357694, 5.834802, 1.564929], [4.702941, 0.030799, 2.206342], [3.359901, 2.210914, 2.895503], [4.702941, 4.548917, 3.480185], [3.362941, 6.704519, 4.024442], [4.702941, 2.663576, 5.111552], [4.702941, 5.474202, 15.477564], [6.043011, 1.388519, 14.400309], [4.702941, 3.554776, 13.858349], [6.034891, 5.867508, 13.210338], [4.702941, 8.071139, 12.585364], [6.046773, 2.256728, 11.931849], [4.702941, 4.496475, 11.327561], [6.047129, 6.727991, 10.69794], [4.702941, 0.889399, 10.057823], [6.045743, 3.158665, 9.442319], [4.702941, 5.385301, 8.795947], [6.046273, 7.60393, 8.162536], [4.702941, 1.790592, 7.575642], [6.046616, 4.040342, 6.918482], [4.702941, 6.223082, 6.2419], [6.04593, 0.509371, 5.66057], [0.672751, 7.601918, 16.096571], [2.059288, 1.770453, 16.66036], [0.672751, 4.02298, 17.147234], [2.037496, 6.342047, 17.99382], [0.672751, 0.50266, 18.593682], [2.037483, 2.707637, 19.244887], [0.672751, 4.951079, 19.889617], [2.016038, 7.211329, 20.481035], [6.04302, 1.374565, 0.347006], [7.389793, 3.59412, 0.9748], [6.048188, 5.834802, 1.564929], [7.388863, 0.030365, 2.226854], [6.045981, 2.210914, 2.895503], [7.387846, 4.549147, 3.489768], [6.042941, 6.704519, 4.024442], [7.390055, 2.661213, 5.112424], [7.354541, 5.546767, 15.406024], [0.672751, 1.387952, 14.414626], [7.388642, 3.552038, 13.844245], [0.672751, 5.873551, 13.21688], [7.389946, 8.071555, 12.59016], [0.672751, 2.255552, 11.938316], [7.391104, 4.496687, 11.323441], [0.672751, 6.726795, 10.698276], [7.39005, 0.888369, 10.058533], [0.672751, 3.157691, 9.444072], [7.389637, 5.385236, 8.795603], [0.672751, 7.603774, 8.163295], [7.389945, 1.789835, 7.575849], [0.672751, 4.039818, 6.918973], [7.389708, 6.223567, 6.24162], [0.672751, 0.508705, 5.661477]]}, "relaxed_by_dft_angstrom": {"symbols": ["Rh", "Rh", "Rh", "Rh", "Rh", "Rh", "Rh", "Rh", "Rh", "Rh", "Rh", "Rh", "Rh", "Rh", "Rh", "Rh", "Rh", "Rh", "Rh", "Rh", "Rh", "Rh", "Rh", "Rh", "Rh", "Rh", "Rh", "Rh", "Rh", "Rh", "Rh", "Rh", "Rh", "Rh", "Rh", "Rh", "Rh", "Rh", "Rh", "Rh", "Rh", "Rh", "Rh", "Rh", "Rh", "Rh", "Rh", "Rh", "Rh", "Rh", "Rh", "Rh", "Rh", "Rh", "Rh", "Rh", "Rh", "Rh", "Rh", "Rh", "Rh", "Rh", "Rh", "Rh", "Rh", "Rh", "Tl", "Rh", "Rh", "Rh", "Rh", "Rh", "Rh", "Rh", "Rh", "Rh", "Rh", "Rh", "Rh", "Rh", "Rh", "Rh", "Rh", "Rh", "Rh", "Rh", "Rh", "Rh", "Rh", "Rh", "Rh", "Rh", "Rh", "Rh", "Rh", "Rh"], "cell": [[8.060381, 0.0, 0.0], [0.0, 8.060381, 0.0], [0.0, 0.0, 20.782022]], "positions": [[3.385934, 7.613232, 16.084068], [4.702941, 1.888436, 16.627277], [3.413415, 4.071898, 17.310885], [4.702941, 6.304589, 17.989394], [3.373057, 0.496304, 18.599902], [4.702941, 2.703343, 19.202356], [3.352662, 4.937647, 19.850739], [4.702941, 7.196783, 20.483851], [0.672751, 1.371533, 0.34486], [2.014514, 3.594609, 0.972525], [0.672751, 5.845258, 1.588526], [2.016718, 0.031305, 2.22911], [0.672751, 2.220802, 2.888484], [2.018569, 4.548519, 3.489573], [0.672751, 6.704851, 4.025001], [2.015867, 2.660893, 5.113233], [2.05265, 5.531459, 15.41868], [3.362129, 1.397172, 14.398585], [2.018856, 3.55713, 13.834166], [3.366156, 5.871169, 13.220779], [2.016767, 8.074758, 12.593648], [3.36072, 2.254942, 11.92589], [2.014527, 4.499293, 11.323976], [3.357941, 6.729824, 10.702292], [2.016367, 0.888196, 10.057434], [3.360615, 3.160316, 9.441406], [2.016765, 5.386087, 8.796624], [3.358627, 7.60338, 8.161762], [2.015185, 1.789674, 7.575616], [3.35899, 4.04137, 6.919549], [2.016847, 6.221301, 6.238501], [3.35994, 0.509987, 5.660554], [6.019949, 7.613232, 16.084068], [7.351545, 1.76659, 16.655427], [5.992467, 4.071898, 17.310885], [7.369844, 6.345997, 17.991155], [6.032825, 0.496304, 18.599902], [7.371018, 2.707742, 19.238775], [6.05322, 4.937647, 19.850739], [7.391582, 7.209584, 20.480407], [3.364218, 1.371053, 0.349409], [4.702941, 3.595871, 0.968172], [3.357741, 5.834392, 1.565855], [4.702941, 0.032907, 2.21162], [3.35842, 2.21476, 2.894981], [4.702941, 4.547188, 3.479403], [3.364972, 6.704395, 4.023759], [4.702941, 2.66575, 5.113137], [4.702941, 5.460928, 15.478228], [6.043753, 1.397172, 14.398585], [4.702941, 3.550653, 13.850382], [6.039726, 5.871169, 13.220779], [4.702941, 8.070022, 12.589547], [6.045162, 2.254942, 11.92589], [4.702941, 4.502493, 11.330792], [6.047941, 6.729824, 10.702292], [4.702941, 0.886466, 10.055005], [6.045268, 3.160316, 9.441406], [4.702941, 5.386042, 8.797793], [6.047255, 7.60338, 8.161762], [4.702941, 1.790718, 7.575783], [6.046892, 4.04137, 6.919549], [4.702941, 6.222744, 6.241733], [6.045943, 0.509987, 5.660554], [0.672751, 7.598326, 16.075073], [2.054338, 1.76659, 16.655427], [0.672751, 4.017117, 17.159396], [2.036038, 6.345997, 17.991155], [0.672751, 0.504853, 18.592059], [2.034864, 2.707742, 19.238775], [0.672751, 4.954132, 19.885449], [2.014301, 7.209584, 20.480407], [6.041665, 1.371053, 0.349409], [7.391368, 3.594609, 0.972525], [6.048141, 5.834392, 1.565855], [7.389165, 0.031305, 2.22911], [6.047462, 2.21476, 2.894981], [7.387313, 4.548519, 3.489573], [6.04091, 6.704395, 4.023759], [7.390015, 2.660893, 5.113233], [7.353232, 5.531459, 15.41868], [0.672751, 1.399015, 14.40917], [7.387026, 3.55713, 13.834166], [0.672751, 5.879821, 13.232316], [7.389115, 8.074758, 12.593648], [0.672751, 2.254191, 11.932693], [7.391356, 4.499293, 11.323976], [0.672751, 6.728282, 10.703066], [7.389516, 0.888196, 10.057434], [0.672751, 3.158891, 9.442762], [7.389117, 5.386087, 8.796624], [0.672751, 7.601941, 8.165861], [7.390697, 1.789674, 7.575616], [0.672751, 4.041029, 6.918148], [7.389036, 6.221301, 6.238501], [0.672751, 0.508115, 5.663244]]}}, {"cell": "clean Σ5(100) twist boundary", "k_mesh": [4, 4, 2], "energy_eV": -641516.1895458375, "stress_GPa": [[0.8023, 0.0, -0.0], [0.0, 0.8023, -0.0], [-0.0, -0.0, -0.1472]], "total_site_moment_bohr_magnetons": 0.0, "start_made_by": "relaxation in the learned potential PET-OMat", "start_angstrom": {"symbols": ["Rh", "Rh", "Rh", "Rh", "Rh", "Rh", "Rh", "Rh", "Rh", "Rh", "Rh", "Rh", "Rh", "Rh", "Rh", "Rh", "Rh", "Rh", "Rh", "Rh", "Rh", "Rh", "Rh", "Rh", "Rh", "Rh", "Rh", "Rh", "Rh", "Rh", "Rh", "Rh", "Rh", "Rh", "Rh", "Rh", "Rh", "Rh", "Rh", "Rh", "Rh", "Rh", "Rh", "Rh", "Rh", "Rh", "Rh", "Rh", "Rh", "Rh", "Rh", "Rh", "Rh", "Rh", "Rh", "Rh", "Rh", "Rh", "Rh", "Rh", "Rh", "Rh", "Rh", "Rh", "Rh", "Rh", "Rh", "Rh", "Rh", "Rh", "Rh", "Rh", "Rh", "Rh", "Rh", "Rh", "Rh", "Rh", "Rh", "Rh", "Rh", "Rh", "Rh", "Rh", "Rh", "Rh", "Rh", "Rh", "Rh", "Rh", "Rh", "Rh", "Rh", "Rh", "Rh", "Rh", "Rh", "Rh", "Rh", "Rh"], "cell": [[8.060381, -2.686794, 0.0], [2.686794, 8.060381, 0.0], [0.0, 0.0, 19.503282]], "positions": [[8.083359, 2.701958, 15.791338], [2.668111, 2.695696, 15.791338], [2.692072, 5.36479, 15.791338], [8.062528, -2.67476, 15.519738], [8.059397, 0.032864, 15.791338], [9.422802, 4.045449, 17.599945], [4.035563, 4.025347, 17.599945], [6.715907, 1.372307, 17.599945], [1.328668, 1.352205, 17.599945], [1.345544, 4.042224, 17.627482], [0.002148, 0.012033, 0.010569], [8.048191, 0.004111, 0.010569], [8.054606, 2.713164, 0.010569], [2.696864, 2.68449, 0.010569], [2.703279, 5.393543, 0.010569], [1.328668, 1.352205, 1.924476], [1.345544, 4.042224, 1.896938], [9.422802, 4.045449, 1.924476], [4.035563, 4.025347, 1.924476], [6.715907, 1.372307, 1.924476], [2.668111, 2.695696, 3.733082], [2.692072, 5.36479, 3.733082], [5.375735, 2.698827, 4.004682], [8.059397, 0.032864, 3.733082], [8.083359, 2.701958, 3.733082], [2.972624, 6.206444, 13.484723], [7.778846, -0.80879, 13.484723], [7.241705, 2.98251, 13.484723], [9.405925, 1.35543, 13.756323], [3.509765, 2.415144, 13.484723], [7.537876, 1.098317, 11.676117], [1.602657, 2.174174, 11.676117], [9.148812, 3.22348, 11.676117], [3.213594, 4.299337, 11.676117], [5.375735, 2.698827, 11.64858], [9.405925, 1.35543, 9.76221], [3.480039, 2.423431, 9.76221], [2.964337, 6.176718, 9.76221], [7.787133, -0.779064, 9.76221], [7.271431, 2.974223, 9.76221], [3.213594, 4.299337, 7.848304], [8.062528, -2.67476, 7.875841], [7.537876, 1.098317, 7.848304], [1.602657, 2.174174, 7.848304], [9.148812, 3.22348, 7.848304], [7.778846, -0.80879, 6.039697], [7.241705, 2.98251, 6.039697], [9.405925, 1.35543, 5.768097], [3.509765, 2.415144, 6.039697], [2.972624, 6.206444, 6.039697], [2.709772, 0.015165, 15.791338], [8.041698, 5.382489, 15.791338], [5.378866, -0.008797, 15.791338], [5.375735, 2.698827, 15.519738], [5.372603, 5.406451, 15.791338], [4.049214, 1.358655, 17.599945], [6.722357, -1.34824, 17.599945], [4.029113, 6.745894, 17.599945], [6.702255, 4.038999, 17.599945], [4.032338, -1.331364, 17.627482], [5.375735, 2.698827, 0.010569], [5.361397, 5.377698, 0.010569], [2.681018, 0.026371, 0.010569], [8.070451, 5.371283, 0.010569], [5.390072, 0.019956, 0.010569], [6.702255, 4.038999, 1.924476], [4.032338, -1.331364, 1.896938], [4.049214, 1.358655, 1.924476], [6.722357, -1.34824, 1.924476], [4.029113, 6.745894, 1.924476], [8.041698, 5.382489, 3.733082], [5.378866, -0.008797, 3.733082], [8.062528, -2.67476, 4.004682], [5.372603, 5.406451, 3.733082], [2.709772, 0.015165, 3.733082], [5.659418, 0.832857, 13.484723], [5.092052, 4.564797, 13.484723], [1.868117, 0.295716, 13.484723], [4.032338, -1.331364, 13.756323], [8.883352, 5.101938, 13.484723], [4.851082, 6.471904, 11.676117], [6.976245, 4.860968, 11.676117], [3.775225, 0.536686, 11.676117], [5.900388, -1.07425, 11.676117], [8.062528, -2.67476, 11.64858], [4.032338, -1.331364, 9.76221], [8.853626, 5.110225, 9.76221], [5.65113, 0.803131, 9.76221], [5.100339, 4.594523, 9.76221], [1.897844, 0.287429, 9.76221], [5.900388, -1.07425, 7.848304], [5.375735, 2.698827, 7.875841], [4.851082, 6.471904, 7.848304], [6.976245, 4.860968, 7.848304], [3.775225, 0.536686, 7.848304], [5.092052, 4.564797, 6.039697], [1.868117, 0.295716, 6.039697], [4.032338, -1.331364, 5.768097], [8.883352, 5.101938, 6.039697], [5.659418, 0.832857, 6.039697]]}, "relaxed_by_dft_angstrom": {"symbols": ["Rh", "Rh", "Rh", "Rh", "Rh", "Rh", "Rh", "Rh", "Rh", "Rh", "Rh", "Rh", "Rh", "Rh", "Rh", "Rh", "Rh", "Rh", "Rh", "Rh", "Rh", "Rh", "Rh", "Rh", "Rh", "Rh", "Rh", "Rh", "Rh", "Rh", "Rh", "Rh", "Rh", "Rh", "Rh", "Rh", "Rh", "Rh", "Rh", "Rh", "Rh", "Rh", "Rh", "Rh", "Rh", "Rh", "Rh", "Rh", "Rh", "Rh", "Rh", "Rh", "Rh", "Rh", "Rh", "Rh", "Rh", "Rh", "Rh", "Rh", "Rh", "Rh", "Rh", "Rh", "Rh", "Rh", "Rh", "Rh", "Rh", "Rh", "Rh", "Rh", "Rh", "Rh", "Rh", "Rh", "Rh", "Rh", "Rh", "Rh", "Rh", "Rh", "Rh", "Rh", "Rh", "Rh", "Rh", "Rh", "Rh", "Rh", "Rh", "Rh", "Rh", "Rh", "Rh", "Rh", "Rh", "Rh", "Rh", "Rh"], "cell": [[8.060381, -2.686794, 0.0], [2.686794, 8.060381, 0.0], [0.0, 0.0, 19.503282]], "positions": [[8.09272, 2.694908, 15.78222], [2.65875, 2.702746, 15.78222], [2.685023, 5.35543, 15.78222], [8.062528, -2.674761, 15.528626], [8.066447, 0.042224, 15.78222], [9.417969, 4.045945, 17.601695], [4.03606, 4.030181, 17.601695], [6.71541, 1.367473, 17.601695], [1.333501, 1.351709, 17.601695], [1.345544, 4.042224, 17.639641], [0.002147, 0.012033, 0.010569], [8.04953, 7.3e-05, 0.010569], [8.050569, 2.711825, 0.010569], [2.700901, 2.685829, 0.010569], [2.701939, 5.397581, 0.010569], [1.333501, 1.351709, 1.922726], [1.345544, 4.042224, 1.884779], [9.417969, 4.045945, 1.922726], [4.03606, 4.030181, 1.922726], [6.71541, 1.367473, 1.922726], [2.65875, 2.702746, 3.7422], [2.685023, 5.35543, 3.7422], [5.375735, 2.698827, 3.995795], [8.066447, 0.042224, 3.7422], [8.09272, 2.694908, 3.7422], [2.9726, 6.218163, 13.493841], [7.778869, -0.820509, 13.493841], [7.229986, 2.982486, 13.493841], [9.405925, 1.35543, 13.747436], [3.521483, 2.415168, 13.493841], [7.535373, 1.094152, 11.674367], [1.606822, 2.171672, 11.674367], [9.144648, 3.225982, 11.674367], [3.216097, 4.303502, 11.674367], [5.375735, 2.698827, 11.63642], [9.405925, 1.35543, 9.76221], [3.477612, 2.426925, 9.76221], [2.960843, 6.174292, 9.76221], [7.790626, -0.776638, 9.76221], [7.273857, 2.970729, 9.76221], [3.216097, 4.303502, 7.850054], [8.062528, -2.674761, 7.888], [7.535373, 1.094152, 7.850054], [1.606822, 2.171672, 7.850054], [9.144648, 3.225982, 7.850054], [7.778869, -0.820509, 6.030579], [7.229986, 2.982486, 6.030579], [9.405925, 1.35543, 5.776985], [3.521483, 2.415168, 6.030579], [2.9726, 6.218163, 6.030579], [2.719132, 0.008115, 15.78222], [8.032337, 5.389539, 15.78222], [5.371816, -0.018158, 15.78222], [5.375735, 2.698827, 15.528626], [5.379654, 5.415812, 15.78222], [4.044381, 1.359152, 17.601695], [6.722853, -1.343407, 17.601695], [4.028616, 6.741061, 17.601695], [6.707088, 4.038502, 17.601695], [4.032338, -1.331364, 17.639641], [5.375735, 2.698827, 0.010569], [5.362737, 5.373661, 0.010569], [2.676981, 0.025032, 0.010569], [8.074489, 5.372622, 0.010569], [5.388733, 0.023993, 0.010569], [6.707088, 4.038502, 1.922726], [4.032338, -1.331364, 1.884779], [4.044381, 1.359152, 1.922726], [6.722853, -1.343407, 1.922726], [4.028616, 6.741061, 1.922726], [8.032337, 5.389539, 3.7422], [5.371816, -0.018158, 3.7422], [8.062528, -2.674761, 3.995795], [5.379654, 5.415812, 3.7422], [2.719132, 0.008115, 3.7422], [5.659394, 0.844576, 13.493841], [5.092076, 4.553078, 13.493841], [1.856399, 0.295693, 13.493841], [4.032338, -1.331364, 13.747436], [8.895071, 5.101961, 13.493841], [4.84858, 6.46774, 11.674367], [6.98041, 4.858465, 11.674367], [3.77106, 0.539189, 11.674367], [5.90289, -1.070086, 11.674367], [8.062528, -2.674761, 11.63642], [4.032338, -1.331364, 9.76221], [8.8512, 5.113719, 9.76221], [5.647637, 0.800705, 9.76221], [5.103833, 4.596949, 9.76221], [1.90027, 0.283935, 9.76221], [5.90289, -1.070086, 7.850054], [5.375735, 2.698827, 7.888], [4.84858, 6.46774, 7.850054], [6.98041, 4.858465, 7.850054], [3.77106, 0.539189, 7.850054], [5.092076, 4.553078, 6.030579], [1.856399, 0.295693, 6.030579], [4.032338, -1.331364, 5.776985], [8.895071, 5.101961, 6.030579], [5.659394, 0.844576, 6.030579]]}}, {"cell": "Σ5(100) twist boundary with one Tl", "site": "in place of one Rh, 0.0 Å from site 2, 12 neighbours at 2.81–2.86 Å and the next at 3.77", "energy_from_the_grain_eV": -0.892, "k_mesh": [4, 4, 2], "energy_eV": -646559.4403177026, "stress_GPa": [[-0.464, 0.0, -0.0], [0.0, -0.464, -0.0], [-0.0, -0.0, -1.4585]], "total_site_moment_bohr_magnetons": 0.0, "start_made_by": "relaxation in the learned potential PET-OMat", "start_angstrom": {"symbols": ["Rh", "Rh", "Rh", "Rh", "Rh", "Rh", "Rh", "Rh", "Rh", "Rh", "Rh", "Rh", "Rh", "Rh", "Rh", "Rh", "Rh", "Rh", "Rh", "Rh", "Rh", "Rh", "Rh", "Rh", "Rh", "Rh", "Rh", "Rh", "Rh", "Rh", "Rh", "Rh", "Rh", "Rh", "Rh", "Rh", "Rh", "Rh", "Rh", "Rh", "Rh", "Rh", "Rh", "Rh", "Rh", "Rh", "Rh", "Rh", "Rh", "Rh", "Rh", "Rh", "Rh", "Rh", "Rh", "Rh", "Rh", "Rh", "Rh", "Rh", "Rh", "Rh", "Rh", "Rh", "Rh", "Rh", "Rh", "Rh", "Rh", "Rh", "Rh", "Rh", "Rh", "Rh", "Rh", "Rh", "Rh", "Rh", "Rh", "Rh", "Rh", "Rh", "Rh", "Rh", "Rh", "Rh", "Rh", "Rh", "Rh", "Rh", "Rh", "Rh", "Rh", "Rh", "Rh", "Rh", "Rh", "Tl", "Rh", "Rh"], "cell": [[8.060381, -2.686794, 0.0], [2.686794, 8.060381, 0.0], [0.0, 0.0, 19.503282]], "positions": [[8.094049, 2.69919, 15.785188], [2.658855, 2.705403, 15.785188], [2.686552, 5.358286, 15.785188], [8.063246, -2.671292, 15.534548], [8.066352, 0.046305, 15.785188], [9.418836, 4.050354, 17.599675], [4.037718, 4.0335, 17.599675], [6.715187, 1.371091, 17.599675], [1.334069, 1.354237, 17.599675], [1.346262, 4.045693, 17.633432], [0.002865, 0.015502, 0.000393], [8.055835, 0.000852, 0.003959], [8.048597, 2.709706, 0.003959], [2.704307, 2.694885, 0.003959], [2.697069, 5.403739, 0.003959], [1.32907, 1.367539, 1.903217], [1.346262, 4.045693, 1.880392], [9.423835, 4.037053, 1.903217], [4.024416, 4.028501, 1.903217], [6.728489, 1.37609, 1.903217], [2.661195, 2.710086, 3.743015], [2.681869, 5.360627, 3.743015], [5.376452, 2.702296, 3.990794], [8.071035, 0.043965, 3.743015], [8.091709, 2.694506, 3.743015], [2.975804, 6.222843, 13.504452], [7.7771, -0.818252, 13.504452], [7.229492, 2.988442, 13.504452], [9.406643, 1.358899, 13.759361], [3.523411, 2.41615, 13.504452], [7.534685, 1.102186, 11.691001], [1.602974, 2.173735, 11.691001], [9.14993, 3.230856, 11.691001], [3.21822, 4.302405, 11.691001], [5.376452, 2.702296, 11.652618], [9.406643, 1.358899, 9.789926], [3.476028, 2.439716, 9.788284], [2.952237, 6.175459, 9.788284], [7.800666, -0.770868, 9.788284], [7.276876, 2.964876, 9.788284], [3.214527, 4.299081, 7.875996], [8.063246, -2.671292, 7.911119], [7.538378, 1.105511, 7.875996], [1.59965, 2.177428, 7.875996], [9.153254, 3.227163, 7.875996], [7.765874, -0.80186, 6.047092], [7.245884, 2.999667, 6.047092], [9.406643, 1.358899, 5.778938], [3.507019, 2.404924, 6.047092], [2.987029, 6.206451, 6.047092], [2.721292, 0.011261, 15.78606], [8.031611, 5.39333, 15.78606], [5.372211, -0.016132, 15.78606], [5.376452, 2.702296, 15.534548], [5.380694, 5.420723, 15.78606], [4.044779, 1.36251, 17.600734], [6.723459, -1.339619, 17.600734], [4.029444, 6.74421, 17.600734], [6.708124, 4.042081, 17.600734], [4.033055, -1.327895, 17.639675], [5.376452, 2.702296, 0.000393], [5.362276, 5.378155, 0.006618], [2.678724, 0.029679, 0.006618], [8.074181, 5.374913, 0.006618], [5.390629, 0.026436, 0.006618], [6.709435, 4.033953, 1.911641], [4.033055, -1.327895, 1.880385], [4.043468, 1.370638, 1.911641], [6.731587, -1.338308, 1.911641], [4.021316, 6.742899, 1.911641], [8.063985, 5.377042, 3.699455], [5.388499, 0.016242, 3.699455], [8.063246, -2.671292, 3.990794], [5.364406, 5.38835, 3.699455], [2.688918, 0.027549, 3.699455], [5.660938, 0.848368, 13.50472], [5.091967, 4.556223, 13.50472], [1.856793, 0.299988, 13.50472], [4.033055, -1.327895, 13.756556], [8.896112, 5.104603, 13.50472], [4.849584, 6.472009, 11.689693], [6.980327, 4.86222, 11.689693], [3.772578, 0.542371, 11.689693], [5.90332, -1.067418, 11.689693], [8.063246, -2.671292, 11.652618], [4.033055, -1.327895, 9.772367], [8.849678, 5.117271, 9.782897], [5.648271, 0.801935, 9.782897], [5.104634, 4.602656, 9.782897], [1.903226, 0.28732, 9.782897], [5.933094, -1.059605, 7.893563], [5.376452, 2.702296, 7.911119], [4.81981, 6.464196, 7.893563], [6.98814, 4.832446, 7.893563], [3.764765, 0.572145, 7.893563], [5.036732, 4.496476, 6.018835], [1.797046, 0.355224, 6.018835], [4.033055, -1.327895, 5.764478], [8.955859, 5.049368, 6.018835], [5.716174, 0.908115, 6.018835]]}, "relaxed_by_dft_angstrom": {"symbols": ["Rh", "Rh", "Rh", "Rh", "Rh", "Rh", "Rh", "Rh", "Rh", "Rh", "Rh", "Rh", "Rh", "Rh", "Rh", "Rh", "Rh", "Rh", "Rh", "Rh", "Rh", "Rh", "Rh", "Rh", "Rh", "Rh", "Rh", "Rh", "Rh", "Rh", "Rh", "Rh", "Rh", "Rh", "Rh", "Rh", "Rh", "Rh", "Rh", "Rh", "Rh", "Rh", "Rh", "Rh", "Rh", "Rh", "Rh", "Rh", "Rh", "Rh", "Rh", "Rh", "Rh", "Rh", "Rh", "Rh", "Rh", "Rh", "Rh", "Rh", "Rh", "Rh", "Rh", "Rh", "Rh", "Rh", "Rh", "Rh", "Rh", "Rh", "Rh", "Rh", "Rh", "Rh", "Rh", "Rh", "Rh", "Rh", "Rh", "Rh", "Rh", "Rh", "Rh", "Rh", "Rh", "Rh", "Rh", "Rh", "Rh", "Rh", "Rh", "Rh", "Rh", "Rh", "Rh", "Rh", "Rh", "Tl", "Rh", "Rh"], "cell": [[8.060381, -2.686794, 0.0], [2.686794, 8.060381, 0.0], [0.0, 0.0, 19.503282]], "positions": [[8.092496, 2.700054, 15.785994], [2.660409, 2.704538, 15.785994], [2.687417, 5.35984, 15.785994], [8.063246, -2.671292, 15.539397], [8.065488, 0.044752, 15.785994], [9.418846, 4.051268, 17.59861], [4.038631, 4.033489, 17.59861], [6.714273, 1.371102, 17.59861], [1.334058, 1.353323, 17.59861], [1.346262, 4.045693, 17.631309], [0.002865, 0.015502, 0.003466], [8.055582, 0.004513, 0.004258], [8.052257, 2.70996, 0.004258], [2.700647, 2.694632, 0.004258], [2.697323, 5.400078, 0.004258], [1.331182, 1.3652, 1.905304], [1.346262, 4.045693, 1.885062], [9.421723, 4.039392, 1.905304], [4.026755, 4.030613, 1.905304], [6.72615, 1.373979, 1.905304], [2.666086, 2.710946, 3.744114], [2.681008, 5.365517, 3.744114], [5.376452, 2.702296, 3.98912], [8.071896, 0.039074, 3.744114], [8.086818, 2.693645, 3.744114], [2.973972, 6.221896, 13.503931], [7.778932, -0.817304, 13.503931], [7.230439, 2.986609, 13.503931], [9.406643, 1.358899, 13.756023], [3.522465, 2.417982, 13.503931], [7.536124, 1.100458, 11.69044], [1.604702, 2.175174, 11.69044], [9.148202, 3.229418, 11.69044], [3.216781, 4.304133, 11.69044], [5.376452, 2.702296, 11.650918], [9.406643, 1.358899, 9.789681], [3.478393, 2.4409, 9.785049], [2.951055, 6.177824, 9.785049], [7.80185, -0.773233, 9.785049], [7.274511, 2.963692, 9.785049], [3.218478, 4.297869, 7.877125], [8.063246, -2.671292, 7.903941], [7.534426, 1.106722, 7.877125], [1.598438, 2.173476, 7.877125], [9.154466, 3.231115, 7.877125], [7.758929, -0.792033, 6.047999], [7.255711, 3.006613, 6.047999], [9.406643, 1.358899, 5.789065], [3.497193, 2.397979, 6.047999], [2.993975, 6.196624, 6.047999], [2.720526, 0.011357, 15.785967], [8.032378, 5.393235, 15.785967], [5.372307, -0.015366, 15.785967], [5.376452, 2.702296, 15.539397], [5.380598, 5.419957, 15.785967], [4.045007, 1.362198, 17.601909], [6.723148, -1.339847, 17.601909], [4.029756, 6.744438, 17.601909], [6.707897, 4.042393, 17.601909], [4.033055, -1.327895, 17.639579], [5.376452, 2.702296, 0.003466], [5.361929, 5.377806, 0.005556], [2.678375, 0.030025, 0.005556], [8.074529, 5.374566, 0.005556], [5.390975, 0.026785, 0.005556], [6.708754, 4.035087, 1.910379], [4.033055, -1.327895, 1.880384], [4.04415, 1.369505, 1.910379], [6.730455, -1.33899, 1.910379], [4.02245, 6.743581, 1.910379], [8.067307, 5.371892, 3.700972], [5.39365, 0.019563, 3.700972], [8.063246, -2.671292, 3.98912], [5.359255, 5.385028, 3.700972], [2.685597, 0.0327, 3.700972], [5.660074, 0.848237, 13.504293], [5.09283, 4.556354, 13.504293], [1.856923, 0.299124, 13.504293], [4.033055, -1.327895, 13.752455], [8.895981, 5.105467, 13.504293], [4.847964, 6.471534, 11.689444], [6.980802, 4.860601, 11.689444], [3.772102, 0.543991, 11.689444], [5.904941, -1.066942, 11.689444], [8.063246, -2.671292, 11.650918], [4.033055, -1.327895, 9.776721], [8.849043, 5.117313, 9.782555], [5.648228, 0.801299, 9.782555], [5.104676, 4.603292, 9.782555], [1.903861, 0.287278, 9.782555], [5.927509, -1.066195, 7.892372], [5.376452, 2.702296, 7.903941], [4.825395, 6.470786, 7.892372], [6.981549, 4.838032, 7.892372], [3.771355, 0.56656, 7.892372], [5.036123, 4.495, 6.0187], [1.795569, 0.355831, 6.0187], [4.033055, -1.327895, 5.764983], [8.957335, 5.04876, 6.0187], [5.716781, 0.909591, 6.0187]]}}, {"cell": "Σ5(100) twist boundary with one Tl", "site": "in place of one Rh, 0.1 Å from site 1, with like sites only 2.46 Å apart, 10 neighbours at 2.56–2.85 Å and the next at 3.30", "energy_from_the_grain_eV": -0.574, "k_mesh": [4, 4, 2], "energy_eV": -646559.1157631531, "stress_GPa": [[-0.5504, 0.1042, 0.3869], [0.1042, -0.4319, 0.0684], [0.3869, 0.0684, -1.6643]], "total_site_moment_bohr_magnetons": 0.0, "start_made_by": "relaxation in the learned potential PET-OMat", "start_angstrom": {"symbols": ["Rh", "Rh", "Rh", "Rh", "Rh", "Rh", "Rh", "Rh", "Rh", "Rh", "Rh", "Rh", "Rh", "Rh", "Rh", "Rh", "Rh", "Rh", "Rh", "Rh", "Rh", "Rh", "Rh", "Rh", "Rh", "Rh", "Rh", "Rh", "Rh", "Rh", "Rh", "Rh", "Rh", "Rh", "Rh", "Rh", "Rh", "Rh", "Rh", "Rh", "Rh", "Rh", "Rh", "Rh", "Rh", "Rh", "Rh", "Rh", "Rh", "Rh", "Rh", "Rh", "Rh", "Rh", "Rh", "Rh", "Rh", "Rh", "Rh", "Rh", "Rh", "Rh", "Rh", "Rh", "Rh", "Rh", "Rh", "Rh", "Rh", "Rh", "Rh", "Rh", "Rh", "Rh", "Tl", "Rh", "Rh", "Rh", "Rh", "Rh", "Rh", "Rh", "Rh", "Rh", "Rh", "Rh", "Rh", "Rh", "Rh", "Rh", "Rh", "Rh", "Rh", "Rh", "Rh", "Rh", "Rh", "Rh", "Rh", "Rh"], "cell": [[8.060381, -2.686794, 0.0], [2.686794, 8.060381, 0.0], [0.0, 0.0, 19.503282]], "positions": [[8.128298, 2.703094, 15.768195], [2.688771, 2.70952, 15.787207], [2.72581, 5.359095, 15.774314], [8.083412, -2.669042, 15.528828], [8.10396, 0.046226, 15.782091], [9.451958, 4.060753, 17.589766], [4.076604, 4.037052, 17.589449], [6.759698, 1.367363, 17.594652], [1.370378, 1.357506, 17.594918], [1.392487, 4.056327, 17.631359], [0.050813, 0.017815, -0.003396], [8.086917, 0.016776, -0.006383], [8.089822, 2.720858, -0.010987], [2.746202, 2.690987, -0.003612], [2.730468, 5.40215, -0.019628], [1.368294, 1.391064, 1.870248], [1.393564, 4.073773, 1.859442], [9.449006, 4.060459, 1.909794], [4.074405, 4.04984, 1.896404], [6.771145, 1.365452, 1.90929], [2.704177, 2.822473, 3.740344], [2.728268, 5.404327, 3.733938], [5.39723, 2.666121, 4.003866], [8.154232, 0.049698, 3.731421], [8.126791, 2.70091, 3.7467], [2.936948, 6.223565, 13.489536], [7.744162, -0.821346, 13.506915], [7.195179, 2.981838, 13.505555], [9.386662, 1.358603, 13.749372], [3.489912, 2.409364, 13.494542], [7.501225, 1.09357, 11.688739], [1.572991, 2.170279, 11.686877], [9.106061, 3.224205, 11.68746], [3.177336, 4.302432, 11.686733], [5.338507, 2.698495, 11.648221], [9.360949, 1.356416, 9.778988], [3.438101, 2.426647, 9.776824], [2.921099, 6.168613, 9.781427], [7.749756, -0.771057, 9.782979], [7.231254, 2.969981, 9.776813], [3.174775, 4.304565, 7.865519], [7.986517, -2.677307, 7.941091], [7.490275, 1.096802, 7.863935], [1.556903, 2.194922, 7.883919], [9.102835, 3.218411, 7.866552], [7.727493, -0.819133, 6.025279], [7.193339, 2.976344, 6.030721], [9.369918, 1.363674, 5.796396], [3.467446, 2.405921, 6.050853], [2.936913, 6.220606, 6.049649], [2.754432, 0.018699, 15.768415], [8.063292, 5.402027, 15.786621], [5.410021, -0.011518, 15.777282], [5.394414, 2.70602, 15.530679], [5.419319, 5.425552, 15.779875], [4.082639, 1.367198, 17.591619], [6.761447, -1.336473, 17.593015], [4.067977, 6.749342, 17.590489], [6.738646, 4.040964, 17.593277], [4.071741, -1.317665, 17.630952], [5.430148, 2.714833, -0.013352], [5.403717, 5.391295, -0.003256], [2.720402, 0.033007, 0.013412], [8.122055, 5.373776, -0.010234], [5.428289, 0.034987, 0.002446], [6.746538, 4.034295, 1.902229], [4.102921, -1.34699, 1.840774], [4.126256, 1.398589, 1.880267], [6.774201, -1.347817, 1.910299], [4.049329, 6.729528, 1.877894], [8.044585, 5.390533, 3.733668], [5.523969, -0.03204, 3.757192], [7.994778, -2.665699, 4.006601], [5.428803, 5.33244, 3.731672], [2.791899, 0.044175, 3.858965], [5.625278, 0.846793, 13.491763], [5.051058, 4.553255, 13.509219], [1.824325, 0.293492, 13.500926], [4.011052, -1.328355, 13.74738], [8.86333, 5.099043, 13.495129], [4.812459, 6.466339, 11.68416], [6.941541, 4.854906, 11.691662], [3.73691, 0.536078, 11.682289], [5.864863, -1.071496, 11.687659], [8.024812, -2.671802, 11.645296], [3.991652, -1.337397, 9.781704], [8.806774, 5.109747, 9.784915], [5.610873, 0.802497, 9.777096], [5.065155, 4.590262, 9.784079], [1.859907, 0.283403, 9.777962], [5.863921, -1.069258, 7.873216], [5.331141, 2.699205, 7.900105], [4.806331, 6.444147, 7.883298], [6.943285, 4.841716, 7.873264], [3.736615, 0.535273, 7.873445], [5.05139, 4.546521, 6.038909], [1.757351, 0.300094, 6.170552], [4.025031, -1.376264, 5.874059], [8.858002, 5.090825, 6.051531], [5.607868, 0.848984, 6.055328]]}, "relaxed_by_dft_angstrom": {"symbols": ["Rh", "Rh", "Rh", "Rh", "Rh", "Rh", "Rh", "Rh", "Rh", "Rh", "Rh", "Rh", "Rh", "Rh", "Rh", "Rh", "Rh", "Rh", "Rh", "Rh", "Rh", "Rh", "Rh", "Rh", "Rh", "Rh", "Rh", "Rh", "Rh", "Rh", "Rh", "Rh", "Rh", "Rh", "Rh", "Rh", "Rh", "Rh", "Rh", "Rh", "Rh", "Rh", "Rh", "Rh", "Rh", "Rh", "Rh", "Rh", "Rh", "Rh", "Rh", "Rh", "Rh", "Rh", "Rh", "Rh", "Rh", "Rh", "Rh", "Rh", "Rh", "Rh", "Rh", "Rh", "Rh", "Rh", "Rh", "Rh", "Rh", "Rh", "Rh", "Rh", "Rh", "Rh", "Tl", "Rh", "Rh", "Rh", "Rh", "Rh", "Rh", "Rh", "Rh", "Rh", "Rh", "Rh", "Rh", "Rh", "Rh", "Rh", "Rh", "Rh", "Rh", "Rh", "Rh", "Rh", "Rh", "Rh", "Rh", "Rh"], "cell": [[8.060381, -2.686794, 0.0], [2.686794, 8.060381, 0.0], [0.0, 0.0, 19.503282]], "positions": [[8.132052, 2.70666, 15.766363], [2.695948, 2.711918, 15.790747], [2.732501, 5.357994, 15.772293], [8.088871, -2.665529, 15.535345], [8.109242, 0.045741, 15.784706], [9.458014, 4.059274, 17.587961], [4.080941, 4.037535, 17.591052], [6.762139, 1.372443, 17.594139], [1.373348, 1.358636, 17.595753], [1.395047, 4.056652, 17.632147], [0.055696, 0.017624, -0.002249], [8.088394, 0.019749, -0.003054], [8.093593, 2.722456, -0.009593], [2.748126, 2.690905, -0.003894], [2.734006, 5.400645, -0.018952], [1.373189, 1.38963, 1.871227], [1.398794, 4.074835, 1.863245], [9.457278, 4.061442, 1.910531], [4.077369, 4.04909, 1.897929], [6.772869, 1.366698, 1.9155], [2.713052, 2.819968, 3.7403], [2.734353, 5.409491, 3.737187], [5.402248, 2.664204, 3.997511], [8.16322, 0.048754, 3.731454], [8.133516, 2.704275, 3.750188], [2.929984, 6.223548, 13.489014], [7.737621, -0.81939, 13.510396], [7.19254, 2.978248, 13.50509], [9.380407, 1.356229, 13.743458], [3.482554, 2.407247, 13.494472], [7.496621, 1.09231, 11.68823], [1.567665, 2.168227, 11.686743], [9.102575, 3.22504, 11.685368], [3.17365, 4.300921, 11.685752], [5.33214, 2.697909, 11.649457], [9.355017, 1.355614, 9.77831], [3.431295, 2.424328, 9.778235], [2.917871, 6.168442, 9.781268], [7.744777, -0.772657, 9.779078], [7.227296, 2.968998, 9.776717], [3.170997, 4.303734, 7.869242], [7.98237, -2.676682, 7.928464], [7.487356, 1.097289, 7.863676], [1.550261, 2.191048, 7.879527], [9.098367, 3.21803, 7.866056], [7.712666, -0.81396, 6.019584], [7.190195, 2.975654, 6.029638], [9.368433, 1.357273, 5.800614], [3.45917, 2.407557, 6.059361], [2.93075, 6.213314, 6.052615], [2.757562, 0.022149, 15.76733], [8.071094, 5.405659, 15.789328], [5.4193, -0.008693, 15.779236], [5.399382, 2.708154, 15.533108], [5.427446, 5.423554, 15.780964], [4.087391, 1.368431, 17.591567], [6.765001, -1.333754, 17.597936], [4.072006, 6.749258, 17.589576], [6.745612, 4.043739, 17.595154], [4.076177, -1.31579, 17.629093], [5.433575, 2.717582, -0.008644], [5.409572, 5.392108, -0.004245], [2.72401, 0.032253, 0.00914], [8.128542, 5.375292, -0.008692], [5.430714, 0.03699, 0.005388], [6.749665, 4.03557, 1.901557], [4.102781, -1.345062, 1.845781], [4.13088, 1.395829, 1.879386], [6.777391, -1.347372, 1.907599], [4.054397, 6.732049, 1.881338], [8.046126, 5.388358, 3.732899], [5.540445, -0.035827, 3.766414], [8.003648, -2.66406, 4.002143], [5.433332, 5.330024, 3.731902], [2.792615, 0.052719, 3.842678], [5.61713, 0.844942, 13.490185], [5.044302, 4.554834, 13.512039], [1.821211, 0.290683, 13.501964], [4.006448, -1.329417, 13.743354], [8.857966, 5.096221, 13.494947], [4.807161, 6.464765, 11.683543], [6.935886, 4.855019, 11.692498], [3.731287, 0.534461, 11.681503], [5.861154, -1.072299, 11.687605], [8.020595, -2.670764, 11.646696], [3.986961, -1.338294, 9.779775], [8.79995, 5.108857, 9.786002], [5.608224, 0.800899, 9.777311], [5.062251, 4.587694, 9.782896], [1.852877, 0.28067, 9.774504], [5.856589, -1.073137, 7.870472], [5.326507, 2.698983, 7.901869], [4.803782, 6.447936, 7.880723], [6.936366, 4.843087, 7.870578], [3.731992, 0.534285, 7.876413], [5.046794, 4.545307, 6.03822], [1.763012, 0.295769, 6.170038], [4.022468, -1.376362, 5.860801], [8.85792, 5.088943, 6.050445], [5.598125, 0.85247, 6.058349]]}}], "run_times": ["r²SCAN equation of state in the DFT code (1 atoms): 7 s on 16 vCPUs (AMD EPYC).", "vibrations with the learned potential PET-OMat (108 atoms): 112 s on 16 vCPUs (AMD EPYC).", "search for sites, and vibrations, with the learned potential PET-OMat, 4 runs (88 to 108 atoms): 108 to 208 s each on 16 vCPUs (AMD EPYC, Intel Xeon).", "r²SCAN relaxation, 13 runs (88 to 108 atoms): 40 to 631 s each on 16 vCPUs (AMD EPYC, Intel Xeon).", "search for the boundary's structure with the learned potential PET-OMat, 3 runs (88 to 100 atoms): 59 to 96 s each on 16 vCPUs (AMD EPYC)."]}